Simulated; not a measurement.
{"series": "XPS shifts: added H atoms in amorphous In–Ga oxide (In:Ga = 3:1)", "what_changes": "the site", "about": "These values are gathered from the members' own records, and the series may have further members that aren't given here. A pair of members is compared in the methods that have both. The methods disagree on it if two put it in opposite orders, each by more than any stated margin, and it's otherwise too close to tell if one is within that margin. Signs are counted likewise. A percentage is null where the mean size is within the margin. Agreement between methods doesn't show that they're right.", "quantities": [{"quantity": "the change from the perfect film in the mean initial-state shift of the O within 4 Å of the defect at charge −1, in eV", "methods_and_checks": ["Plane-wave PAW DFT in VASP 6.6.1, with the potentials In_d, Ga_d_GW, Zn, O and H, at 450 eV, in a periodic amorphous cell of about 72 metal atoms, made self-consistent at the one k-point (¼, ¼, ¼). Each run begins with a rough one in PBEsol, which in a charged cell gives a BRMIX warning, as it starts from neutral atoms. Every run is a single point at a structure that r²SCAN relaxed in our DFT code, in a cell that a learned potential had quenched. A defect's structure is a minimum from a search about one site. It needn't be the lowest there, nor its charge the stable one. The cell has one defect for about 100 O, and a uniform background cancels any charge. Its O are matched to the perfect film's by the least movement, which also names any vacant site, and a distance from the defect is from the nearest of that site and its H. r²SCAN and LAK are meta-GGAs, and HSE06 is a screened hybrid. A shift is a core electron's binding energy, as XPS sees it, less its element's mean in the perfect cell. An initial-state shift has no hole, and is that of the depth of r²SCAN's 1s level, for the metals too. A shift with the hole comes from the cost in total energy of taking an electron from one atom's O 1s, In 3d, Ga 2p or Zn 2p shell and out of the cell, while the valence electrons relax, without spin, and the atoms and the other core electrons are held. That cost less the 1s level's depth is set against its mean over eight O, or two atoms of that metal, drawn at random from the perfect cell, and the difference is added to the initial-state shift. A defect's cell is aligned with the perfect one on the levels of the half of the atoms that lie furthest from the defect. The atoms described are any hydroxyl's O, the nearest metal to any H on metal and, where electrons are trapped, the nearby metal or pair of metals whose spheres gain most s electrons in r²SCAN. Beside an H, those must also match the metals that hold the electrons in our DFT code. If that leaves no O or no metal, the most changed one is added, which is that within 4 Å whose 1s level the defect moves most, up or down. In, Ga and Zn count as bonded to O within 2.65, 2.35 and 2.5 Å, and to H within 2.45, 2.2 and 2.25, and H to O within 1.3. An initial-state shift can have the wrong sign beside a defect: in our first 450 or so defects, r²SCAN's hole added 0.4 to 1.0 eV at a hydroxyl, and took 0.3 to 1.0 eV from a metal with trapped electrons, 0.2 ± 0.1 from a hydride's metal and 0.1 ± 0.2 from an O beside a vacancy. Beside a charged defect that was alone, with no free carriers, the shifts would be roughly 0.2 eV higher for each positive charge and lower for each negative one, which can be 100% of them, and that isn't added. The few drawn atoms leave the zero of the shifts with a hole unsure by about 0.04 eV, or 8% of a shift of 0.5 eV. In five defects' cells, a cutoff of 600 eV or four k-points moved r²SCAN's shifts by at most 0.01 eV, or 2% of their mean size. Between gases, such shifts were within about 5% of those of PySCF with all electrons, though each metal had only two or three gases. No larger cell was tried, and no second code has repeated a film. Against hydroxyls' measured O 1s shifts in eight crystalline hydroxides and oxyhydroxides, r²SCAN's were 14% (0.16 eV) off on average, mostly too small, which passes our bar of 25%. LAK's and HSE06's were 12% off. In amorphous InGaZnO₄, ZnGa₂O₄ and ZnAl₂O₄, seven separations of O 1s from a metal's line, less the same in that metal's own oxide, were 92% (0.23 eV) off in r²SCAN, which misses that bar, though the sources themselves scatter by 0.1 to 0.3 eV. The shifts of metal–metal bonds in GaSe and InSe had the right sign and were 33% too small, but are too few for a test. No shift at a vacancy or a hydride was checked."], "members": [{"member": "cell 1, site 102", "note": "Its form leaves a lasting rearrangement of the film. Its form is of a sort that usually isn't the lowest at this charge.", "r²SCAN": -0.09}, {"member": "cell 1, site 148", "note": "Its form leaves a lasting rearrangement of the film. Its form is of a sort that usually isn't the lowest at this charge. Its form relaxes to another structure in HSE06.", "r²SCAN": 0.05}, {"member": "cell 1, site 87", "note": "Its form lies over another that a wider search found at its site. Its form is of a sort that usually isn't the lowest at this charge.", "r²SCAN": -0.15}, {"member": "cell 1, site 87, from a later search", "note": "Its form leaves a lasting rearrangement of the film. Its form is of a sort that usually isn't the lowest at this charge.", "r²SCAN": 0.02}, {"member": "cell 1, site 98", "note": "Its form is of a sort that usually isn't the lowest at this charge.", "r²SCAN": -0.22}, {"member": "cell 2, site 136", "note": "Its form leaves a lasting rearrangement of the film. Its form is of a sort that usually isn't the lowest at this charge.", "r²SCAN": 0.07}, {"member": "cell 2, site 144", "note": "Its form leaves a lasting rearrangement of the film. Its form is of a sort that usually isn't the lowest at this charge.", "r²SCAN": -0.14}, {"member": "cell 2, site 74", "note": "Its form is of a sort that usually isn't the lowest at this charge."}, {"member": "cell 2, site 76", "note": "Its form leaves a lasting rearrangement of the film. Its form is of a sort that usually isn't the lowest at this charge.", "r²SCAN": -0.09}, {"member": "cell 3, site 103", "note": "Its form is of a sort that usually isn't the lowest at this charge.", "r²SCAN": -0.13}, {"member": "cell 3, site 130", "note": "Its form is of a sort that usually isn't the lowest at this charge.", "r²SCAN": -0.19}, {"member": "cell 3, site 142", "note": "Its form is of a sort that usually isn't the lowest at this charge.", "r²SCAN": -0.07}, {"member": "cell 3, site 144", "note": "Its form is of a sort that usually isn't the lowest at this charge.", "r²SCAN": -0.15}, {"member": "cell 4, site 122", "note": "Its form leaves a lasting rearrangement of the film. Its form is of a sort that usually isn't the lowest at this charge.", "r²SCAN": -0.05}, {"member": "cell 4, site 145", "note": "Its form is of a sort that usually isn't the lowest at this charge.", "r²SCAN": -0.14}, {"member": "cell 4, site 170", "note": "Its form is of a sort that usually isn't the lowest at this charge.", "r²SCAN": -0.1}, {"member": "cell 4, site 89", "note": "Its form leaves a lasting rearrangement of the film. Its form is of a sort that usually isn't the lowest at this charge.", "r²SCAN": -0.17}, {"member": "cell 5, site 174", "note": "Its form is of a sort that usually isn't the lowest at this charge.", "r²SCAN": -0.14}, {"member": "cell 5, site 76", "note": "Its form lies over another that a wider search found at its site. Its form is of a sort that usually isn't the lowest at this charge.", "r²SCAN": -0.13}, {"member": "cell 5, site 78", "note": "Its form is of a sort that usually isn't the lowest at this charge.", "r²SCAN": -0.12}, {"member": "cell 5, site 89", "note": "Its form is of a sort that usually isn't the lowest at this charge.", "r²SCAN": -0.21}, {"member": "cell 6, site 129", "note": "Its form is of a sort that usually isn't the lowest at this charge.", "r²SCAN": -0.14}, {"member": "cell 6, site 151", "note": "Its form lies over another that a wider search found at its site. Its form is of a sort that usually isn't the lowest at this charge.", "r²SCAN": -0.13}, {"member": "cell 6, site 151, from a later search", "note": "Its form leaves a lasting rearrangement of the film. Its form is of a sort that usually isn't the lowest at this charge.", "r²SCAN": 0.03}, {"member": "cell 6, site 169", "note": "Its form is of a sort that usually isn't the lowest at this charge.", "r²SCAN": 0.0}, {"member": "cell 6, site 172", "note": "Its form is of a sort that usually isn't the lowest at this charge.", "r²SCAN": -0.1}, {"member": "cell 7, site 149", "note": "Its form leaves a lasting rearrangement of the film. Its form is of a sort that usually isn't the lowest at this charge.", "r²SCAN": -0.12}, {"member": "cell 7, site 156", "note": "Its form is of a sort that usually isn't the lowest at this charge."}, {"member": "cell 7, site 162", "note": "Its form is shallow in r²SCAN, and may ionise in a larger cell. Its form is of a sort that usually isn't the lowest at this charge.", "r²SCAN": -0.13}, {"member": "cell 7, site 99", "note": "Its form leaves a lasting rearrangement of the film. Its form is of a sort that usually isn't the lowest at this charge.", "r²SCAN": 0.0}, {"member": "cell 8, site 112", "note": "Its form is of a sort that usually isn't the lowest at this charge.", "r²SCAN": -0.17}, {"member": "cell 8, site 134", "note": "Its form is of a sort that usually isn't the lowest at this charge.", "r²SCAN": -0.14}, {"member": "cell 8, site 176", "note": "Its form is of a sort that usually isn't the lowest at this charge.", "r²SCAN": -0.14}, {"member": "cell 8, site 91", "note": "Its form is of a sort that usually isn't the lowest at this charge.", "r²SCAN": -0.18}]}, {"quantity": "the change from the perfect film in the number of the cell's O with an initial-state shift of over +0.8 eV at charge −1", "methods_and_checks": ["Plane-wave PAW DFT in VASP 6.6.1, with the potentials In_d, Ga_d_GW, Zn, O and H, at 450 eV, in a periodic amorphous cell of about 72 metal atoms, made self-consistent at the one k-point (¼, ¼, ¼). Each run begins with a rough one in PBEsol, which in a charged cell gives a BRMIX warning, as it starts from neutral atoms. Every run is a single point at a structure that r²SCAN relaxed in our DFT code, in a cell that a learned potential had quenched. A defect's structure is a minimum from a search about one site. It needn't be the lowest there, nor its charge the stable one. The cell has one defect for about 100 O, and a uniform background cancels any charge. Its O are matched to the perfect film's by the least movement, which also names any vacant site, and a distance from the defect is from the nearest of that site and its H. r²SCAN and LAK are meta-GGAs, and HSE06 is a screened hybrid. A shift is a core electron's binding energy, as XPS sees it, less its element's mean in the perfect cell. An initial-state shift has no hole, and is that of the depth of r²SCAN's 1s level, for the metals too. A shift with the hole comes from the cost in total energy of taking an electron from one atom's O 1s, In 3d, Ga 2p or Zn 2p shell and out of the cell, while the valence electrons relax, without spin, and the atoms and the other core electrons are held. That cost less the 1s level's depth is set against its mean over eight O, or two atoms of that metal, drawn at random from the perfect cell, and the difference is added to the initial-state shift. A defect's cell is aligned with the perfect one on the levels of the half of the atoms that lie furthest from the defect. The atoms described are any hydroxyl's O, the nearest metal to any H on metal and, where electrons are trapped, the nearby metal or pair of metals whose spheres gain most s electrons in r²SCAN. Beside an H, those must also match the metals that hold the electrons in our DFT code. If that leaves no O or no metal, the most changed one is added, which is that within 4 Å whose 1s level the defect moves most, up or down. In, Ga and Zn count as bonded to O within 2.65, 2.35 and 2.5 Å, and to H within 2.45, 2.2 and 2.25, and H to O within 1.3. An initial-state shift can have the wrong sign beside a defect: in our first 450 or so defects, r²SCAN's hole added 0.4 to 1.0 eV at a hydroxyl, and took 0.3 to 1.0 eV from a metal with trapped electrons, 0.2 ± 0.1 from a hydride's metal and 0.1 ± 0.2 from an O beside a vacancy. Beside a charged defect that was alone, with no free carriers, the shifts would be roughly 0.2 eV higher for each positive charge and lower for each negative one, which can be 100% of them, and that isn't added. The few drawn atoms leave the zero of the shifts with a hole unsure by about 0.04 eV, or 8% of a shift of 0.5 eV. In five defects' cells, a cutoff of 600 eV or four k-points moved r²SCAN's shifts by at most 0.01 eV, or 2% of their mean size. Between gases, such shifts were within about 5% of those of PySCF with all electrons, though each metal had only two or three gases. No larger cell was tried, and no second code has repeated a film. Against hydroxyls' measured O 1s shifts in eight crystalline hydroxides and oxyhydroxides, r²SCAN's were 14% (0.16 eV) off on average, mostly too small, which passes our bar of 25%. LAK's and HSE06's were 12% off. In amorphous InGaZnO₄, ZnGa₂O₄ and ZnAl₂O₄, seven separations of O 1s from a metal's line, less the same in that metal's own oxide, were 92% (0.23 eV) off in r²SCAN, which misses that bar, though the sources themselves scatter by 0.1 to 0.3 eV. The shifts of metal–metal bonds in GaSe and InSe had the right sign and were 33% too small, but are too few for a test. No shift at a vacancy or a hydride was checked."], "members": [{"member": "cell 1, site 102", "note": "Its form leaves a lasting rearrangement of the film. Its form is of a sort that usually isn't the lowest at this charge.", "r²SCAN": 0.0}, {"member": "cell 1, site 148", "note": "Its form leaves a lasting rearrangement of the film. Its form is of a sort that usually isn't the lowest at this charge. Its form relaxes to another structure in HSE06.", "r²SCAN": 0.0}, {"member": "cell 1, site 87", "note": "Its form lies over another that a wider search found at its site. Its form is of a sort that usually isn't the lowest at this charge.", "r²SCAN": 1.0}, {"member": "cell 1, site 87, from a later search", "note": "Its form leaves a lasting rearrangement of the film. Its form is of a sort that usually isn't the lowest at this charge.", "r²SCAN": 0.0}, {"member": "cell 1, site 98", "note": "Its form is of a sort that usually isn't the lowest at this charge.", "r²SCAN": -1.0}, {"member": "cell 2, site 136", "note": "Its form leaves a lasting rearrangement of the film. Its form is of a sort that usually isn't the lowest at this charge.", "r²SCAN": -1.0}, {"member": "cell 2, site 144", "note": "Its form leaves a lasting rearrangement of the film. Its form is of a sort that usually isn't the lowest at this charge.", "r²SCAN": 1.0}, {"member": "cell 2, site 74", "note": "Its form is of a sort that usually isn't the lowest at this charge.", "r²SCAN": 1.0}, {"member": "cell 2, site 76", "note": "Its form leaves a lasting rearrangement of the film. Its form is of a sort that usually isn't the lowest at this charge.", "r²SCAN": 0.0}, {"member": "cell 3, site 103", "note": "Its form is of a sort that usually isn't the lowest at this charge.", "r²SCAN": 0.0}, {"member": "cell 3, site 130", "note": "Its form is of a sort that usually isn't the lowest at this charge.", "r²SCAN": 0.0}, {"member": "cell 3, site 142", "note": "Its form is of a sort that usually isn't the lowest at this charge.", "r²SCAN": 0.0}, {"member": "cell 3, site 144", "note": "Its form is of a sort that usually isn't the lowest at this charge.", "r²SCAN": 0.0}, {"member": "cell 4, site 122", "note": "Its form leaves a lasting rearrangement of the film. Its form is of a sort that usually isn't the lowest at this charge.", "r²SCAN": 0.0}, {"member": "cell 4, site 145", "note": "Its form is of a sort that usually isn't the lowest at this charge.", "r²SCAN": 0.0}, {"member": "cell 4, site 170", "note": "Its form is of a sort that usually isn't the lowest at this charge.", "r²SCAN": 0.0}, {"member": "cell 4, site 89", "note": "Its form leaves a lasting rearrangement of the film. Its form is of a sort that usually isn't the lowest at this charge.", "r²SCAN": 0.0}, {"member": "cell 5, site 174", "note": "Its form is of a sort that usually isn't the lowest at this charge.", "r²SCAN": 0.0}, {"member": "cell 5, site 76", "note": "Its form lies over another that a wider search found at its site. Its form is of a sort that usually isn't the lowest at this charge.", "r²SCAN": 0.0}, {"member": "cell 5, site 78", "note": "Its form is of a sort that usually isn't the lowest at this charge.", "r²SCAN": -1.0}, {"member": "cell 5, site 89", "note": "Its form is of a sort that usually isn't the lowest at this charge.", "r²SCAN": 0.0}, {"member": "cell 6, site 129", "note": "Its form is of a sort that usually isn't the lowest at this charge.", "r²SCAN": -3.0}, {"member": "cell 6, site 151", "note": "Its form lies over another that a wider search found at its site. Its form is of a sort that usually isn't the lowest at this charge.", "r²SCAN": -3.0}, {"member": "cell 6, site 151, from a later search", "note": "Its form leaves a lasting rearrangement of the film. Its form is of a sort that usually isn't the lowest at this charge.", "r²SCAN": -3.0}, {"member": "cell 6, site 169", "note": "Its form is of a sort that usually isn't the lowest at this charge.", "r²SCAN": -3.0}, {"member": "cell 6, site 172", "note": "Its form is of a sort that usually isn't the lowest at this charge.", "r²SCAN": -1.0}, {"member": "cell 7, site 149", "note": "Its form leaves a lasting rearrangement of the film. Its form is of a sort that usually isn't the lowest at this charge.", "r²SCAN": -1.0}, {"member": "cell 7, site 156", "note": "Its form is of a sort that usually isn't the lowest at this charge.", "r²SCAN": 0.0}, {"member": "cell 7, site 162", "note": "Its form is shallow in r²SCAN, and may ionise in a larger cell. Its form is of a sort that usually isn't the lowest at this charge.", "r²SCAN": 0.0}, {"member": "cell 7, site 99", "note": "Its form leaves a lasting rearrangement of the film. Its form is of a sort that usually isn't the lowest at this charge.", "r²SCAN": 0.0}, {"member": "cell 8, site 112", "note": "Its form is of a sort that usually isn't the lowest at this charge.", "r²SCAN": 0.0}, {"member": "cell 8, site 134", "note": "Its form is of a sort that usually isn't the lowest at this charge.", "r²SCAN": 0.0}, {"member": "cell 8, site 176", "note": "Its form is of a sort that usually isn't the lowest at this charge.", "r²SCAN": 0.0}, {"member": "cell 8, site 91", "note": "Its form is of a sort that usually isn't the lowest at this charge.", "r²SCAN": 0.0}]}, {"quantity": "the change from the perfect film in the mean initial-state shift of the O other than a hydroxyl's within 4 Å of the defect at charge −1 (with two electrons trapped on metals), in eV", "methods_and_checks": ["Plane-wave PAW DFT in VASP 6.6.1, with the potentials In_d, Ga_d_GW, Zn, O and H, at 450 eV, in a periodic amorphous cell of about 72 metal atoms, made self-consistent at the one k-point (¼, ¼, ¼). Each run begins with a rough one in PBEsol, which in a charged cell gives a BRMIX warning, as it starts from neutral atoms. Every run is a single point at a structure that r²SCAN relaxed in our DFT code, in a cell that a learned potential had quenched. A defect's structure is a minimum from a search about one site. It needn't be the lowest there, nor its charge the stable one. The cell has one defect for about 100 O, and a uniform background cancels any charge. Its O are matched to the perfect film's by the least movement, which also names any vacant site, and a distance from the defect is from the nearest of that site and its H. r²SCAN and LAK are meta-GGAs, and HSE06 is a screened hybrid. A shift is a core electron's binding energy, as XPS sees it, less its element's mean in the perfect cell. An initial-state shift has no hole, and is that of the depth of r²SCAN's 1s level, for the metals too. A shift with the hole comes from the cost in total energy of taking an electron from one atom's O 1s, In 3d, Ga 2p or Zn 2p shell and out of the cell, while the valence electrons relax, without spin, and the atoms and the other core electrons are held. That cost less the 1s level's depth is set against its mean over eight O, or two atoms of that metal, drawn at random from the perfect cell, and the difference is added to the initial-state shift. A defect's cell is aligned with the perfect one on the levels of the half of the atoms that lie furthest from the defect. The atoms described are any hydroxyl's O, the nearest metal to any H on metal and, where electrons are trapped, the nearby metal or pair of metals whose spheres gain most s electrons in r²SCAN. Beside an H, those must also match the metals that hold the electrons in our DFT code. If that leaves no O or no metal, the most changed one is added, which is that within 4 Å whose 1s level the defect moves most, up or down. In, Ga and Zn count as bonded to O within 2.65, 2.35 and 2.5 Å, and to H within 2.45, 2.2 and 2.25, and H to O within 1.3. An initial-state shift can have the wrong sign beside a defect: in our first 450 or so defects, r²SCAN's hole added 0.4 to 1.0 eV at a hydroxyl, and took 0.3 to 1.0 eV from a metal with trapped electrons, 0.2 ± 0.1 from a hydride's metal and 0.1 ± 0.2 from an O beside a vacancy. Beside a charged defect that was alone, with no free carriers, the shifts would be roughly 0.2 eV higher for each positive charge and lower for each negative one, which can be 100% of them, and that isn't added. The few drawn atoms leave the zero of the shifts with a hole unsure by about 0.04 eV, or 8% of a shift of 0.5 eV. In five defects' cells, a cutoff of 600 eV or four k-points moved r²SCAN's shifts by at most 0.01 eV, or 2% of their mean size. Between gases, such shifts were within about 5% of those of PySCF with all electrons, though each metal had only two or three gases. No larger cell was tried, and no second code has repeated a film. Against hydroxyls' measured O 1s shifts in eight crystalline hydroxides and oxyhydroxides, r²SCAN's were 14% (0.16 eV) off on average, mostly too small, which passes our bar of 25%. LAK's and HSE06's were 12% off. In amorphous InGaZnO₄, ZnGa₂O₄ and ZnAl₂O₄, seven separations of O 1s from a metal's line, less the same in that metal's own oxide, were 92% (0.23 eV) off in r²SCAN, which misses that bar, though the sources themselves scatter by 0.1 to 0.3 eV. The shifts of metal–metal bonds in GaSe and InSe had the right sign and were 33% too small, but are too few for a test. No shift at a vacancy or a hydride was checked."], "members": [{"member": "cell 1, site 102", "note": "Its form is shallow in r²SCAN, and may ionise in a larger cell. Its form is of a sort that in HSE06 is almost never as stable as charge +1, except in Ga-rich films with no In.", "r²SCAN": -0.05}, {"member": "cell 1, site 148", "note": "Its form is shallow in r²SCAN, and may ionise in a larger cell. Its form leaves a lasting rearrangement of the film. Its form is of a sort that in HSE06 is almost never as stable as charge +1, except in Ga-rich films with no In.", "r²SCAN": 0.12}, {"member": "cell 1, site 87", "note": "Its form is of a sort that in HSE06 is almost never as stable as charge +1, except in Ga-rich films with no In.", "r²SCAN": 0.0}, {"member": "cell 1, site 98", "note": "Its form is shallow in r²SCAN, and may ionise in a larger cell. Its form is of a sort that in HSE06 is almost never as stable as charge +1, except in Ga-rich films with no In.", "r²SCAN": -0.04}, {"member": "cell 2, site 136", "note": "Its form is shallow in r²SCAN, and may ionise in a larger cell. Its form leaves a lasting rearrangement of the film. Its form is of a sort that in HSE06 is almost never as stable as charge +1, except in Ga-rich films with no In.", "r²SCAN": 0.02}, {"member": "cell 2, site 144", "note": "Its form is shallow in r²SCAN, and may ionise in a larger cell. Its form leaves a lasting rearrangement of the film. Its form is of a sort that in HSE06 is almost never as stable as charge +1, except in Ga-rich films with no In.", "r²SCAN": -0.19}, {"member": "cell 2, site 74", "note": "Its form is shallow in r²SCAN, and may ionise in a larger cell. Its form leaves a lasting rearrangement of the film. Its form is of a sort that in HSE06 is almost never as stable as charge +1, except in Ga-rich films with no In. Its form relaxes to another structure in HSE06.", "r²SCAN": -0.09}, {"member": "cell 2, site 76", "note": "Its form leaves a lasting rearrangement of the film. Its form is of a sort that in HSE06 is almost never as stable as charge +1, except in Ga-rich films with no In.", "r²SCAN": 0.18}, {"member": "cell 3, site 103", "note": "Its form is shallow in r²SCAN, and may ionise in a larger cell. Its form is of a sort that in HSE06 is almost never as stable as charge +1, except in Ga-rich films with no In.", "r²SCAN": -0.05}, {"member": "cell 3, site 142", "note": "Its form is shallow in r²SCAN, and may ionise in a larger cell. Its form is of a sort that in HSE06 is almost never as stable as charge +1, except in Ga-rich films with no In.", "r²SCAN": -0.13}, {"member": "cell 3, site 144", "note": "Its form is shallow in r²SCAN, and may ionise in a larger cell. Its form is of a sort that in HSE06 is almost never as stable as charge +1, except in Ga-rich films with no In.", "r²SCAN": -0.07}, {"member": "cell 4, site 122", "note": "Its form is shallow in r²SCAN, and may ionise in a larger cell. Its form is of a sort that in HSE06 is almost never as stable as charge +1, except in Ga-rich films with no In.", "r²SCAN": 0.01}, {"member": "cell 4, site 145", "note": "Its form is shallow in r²SCAN, and may ionise in a larger cell. Its form leaves a lasting rearrangement of the film. Its form is of a sort that in HSE06 is almost never as stable as charge +1, except in Ga-rich films with no In."}, {"member": "cell 4, site 170", "note": "Its form is shallow in r²SCAN, and may ionise in a larger cell. Its form is of a sort that in HSE06 is almost never as stable as charge +1, except in Ga-rich films with no In.", "r²SCAN": 0.02}, {"member": "cell 4, site 89", "note": "Its form is of a sort that in HSE06 is almost never as stable as charge +1, except in Ga-rich films with no In.", "r²SCAN": -0.03}, {"member": "cell 5, site 174", "note": "Its form leaves a lasting rearrangement of the film. Its form is of a sort that in HSE06 is almost never as stable as charge +1, except in Ga-rich films with no In.", "r²SCAN": 0.02}, {"member": "cell 5, site 76", "note": "Its form is shallow in r²SCAN, and may ionise in a larger cell. Its form is of a sort that in HSE06 is almost never as stable as charge +1, except in Ga-rich films with no In.", "r²SCAN": -0.01}, {"member": "cell 5, site 78", "note": "Its form is shallow in r²SCAN, and may ionise in a larger cell. Its form is of a sort that in HSE06 is almost never as stable as charge +1, except in Ga-rich films with no In.", "r²SCAN": -0.01}, {"member": "cell 5, site 89", "note": "Its form is shallow in r²SCAN, and may ionise in a larger cell. Its form leaves a lasting rearrangement of the film. Its form is of a sort that in HSE06 is almost never as stable as charge +1, except in Ga-rich films with no In.", "r²SCAN": -0.14}, {"member": "cell 6, site 129", "note": "Its form is of a sort that in HSE06 is almost never as stable as charge +1, except in Ga-rich films with no In.", "r²SCAN": -0.17}, {"member": "cell 6, site 151", "note": "Its form is shallow in r²SCAN, and may ionise in a larger cell. Its form lies over another that a wider search found at its site. Its form is of a sort that in HSE06 is almost never as stable as charge +1, except in Ga-rich films with no In.", "r²SCAN": -0.02}, {"member": "cell 6, site 169", "note": "Its form is of a sort that in HSE06 is almost never as stable as charge +1, except in Ga-rich films with no In.", "r²SCAN": 0.08}, {"member": "cell 6, site 172", "note": "Its form leaves a lasting rearrangement of the film. Its form is of a sort that in HSE06 is almost never as stable as charge +1, except in Ga-rich films with no In.", "r²SCAN": 0.13}, {"member": "cell 7, site 149", "note": "Its form is shallow in r²SCAN, and may ionise in a larger cell. Its form leaves a lasting rearrangement of the film. Its form is of a sort that in HSE06 is almost never as stable as charge +1, except in Ga-rich films with no In. Its form relaxes to another structure in HSE06.", "r²SCAN": 0.06}, {"member": "cell 7, site 156", "note": "Its form leaves a lasting rearrangement of the film. Its form is of a sort that in HSE06 is almost never as stable as charge +1, except in Ga-rich films with no In.", "r²SCAN": -0.08}, {"member": "cell 7, site 162", "note": "Its form is shallow in r²SCAN, and may ionise in a larger cell. Its form leaves a lasting rearrangement of the film. Its form lies over another that a wider search found at its site. Its form is of a sort that in HSE06 is almost never as stable as charge +1, except in Ga-rich films with no In.", "r²SCAN": -0.11}, {"member": "cell 7, site 99", "note": "Its form is of a sort that in HSE06 is almost never as stable as charge +1, except in Ga-rich films with no In.", "r²SCAN": -0.01}, {"member": "cell 8, site 112", "note": "Its form leaves a lasting rearrangement of the film. Its form is of a sort that in HSE06 is almost never as stable as charge +1, except in Ga-rich films with no In.", "r²SCAN": -0.15}, {"member": "cell 8, site 134", "note": "Its form leaves a lasting rearrangement of the film. Its form lies over another that a wider search found at its site. Its form is of a sort that in HSE06 is almost never as stable as charge +1, except in Ga-rich films with no In.", "r²SCAN": -0.15}, {"member": "cell 8, site 134, from a search of the whole cell", "note": "Its form is shallow in r²SCAN, and may ionise in a larger cell. Its form leaves a lasting rearrangement of the film. Its form is of a sort that in HSE06 is almost never as stable as charge +1, except in Ga-rich films with no In.", "r²SCAN": 0.0}, {"member": "cell 8, site 176", "note": "Its form leaves a lasting rearrangement of the film. Its form lies over another that a wider search found at its site. Its form is of a sort that in HSE06 is almost never as stable as charge +1, except in Ga-rich films with no In.", "r²SCAN": -0.02}, {"member": "cell 8, site 91", "note": "Its form is shallow in r²SCAN, and may ionise in a larger cell. Its form is of a sort that in HSE06 is almost never as stable as charge +1, except in Ga-rich films with no In.", "r²SCAN": -0.06}]}, {"quantity": "the change from the perfect film in the number of the cell's O other than a hydroxyl's with an initial-state shift of over +0.8 eV at charge −1 (with two electrons trapped on metals)", "methods_and_checks": ["Plane-wave PAW DFT in VASP 6.6.1, with the potentials In_d, Ga_d_GW, Zn, O and H, at 450 eV, in a periodic amorphous cell of about 72 metal atoms, made self-consistent at the one k-point (¼, ¼, ¼). Each run begins with a rough one in PBEsol, which in a charged cell gives a BRMIX warning, as it starts from neutral atoms. Every run is a single point at a structure that r²SCAN relaxed in our DFT code, in a cell that a learned potential had quenched. A defect's structure is a minimum from a search about one site. It needn't be the lowest there, nor its charge the stable one. The cell has one defect for about 100 O, and a uniform background cancels any charge. Its O are matched to the perfect film's by the least movement, which also names any vacant site, and a distance from the defect is from the nearest of that site and its H. r²SCAN and LAK are meta-GGAs, and HSE06 is a screened hybrid. A shift is a core electron's binding energy, as XPS sees it, less its element's mean in the perfect cell. An initial-state shift has no hole, and is that of the depth of r²SCAN's 1s level, for the metals too. A shift with the hole comes from the cost in total energy of taking an electron from one atom's O 1s, In 3d, Ga 2p or Zn 2p shell and out of the cell, while the valence electrons relax, without spin, and the atoms and the other core electrons are held. That cost less the 1s level's depth is set against its mean over eight O, or two atoms of that metal, drawn at random from the perfect cell, and the difference is added to the initial-state shift. A defect's cell is aligned with the perfect one on the levels of the half of the atoms that lie furthest from the defect. The atoms described are any hydroxyl's O, the nearest metal to any H on metal and, where electrons are trapped, the nearby metal or pair of metals whose spheres gain most s electrons in r²SCAN. Beside an H, those must also match the metals that hold the electrons in our DFT code. If that leaves no O or no metal, the most changed one is added, which is that within 4 Å whose 1s level the defect moves most, up or down. In, Ga and Zn count as bonded to O within 2.65, 2.35 and 2.5 Å, and to H within 2.45, 2.2 and 2.25, and H to O within 1.3. An initial-state shift can have the wrong sign beside a defect: in our first 450 or so defects, r²SCAN's hole added 0.4 to 1.0 eV at a hydroxyl, and took 0.3 to 1.0 eV from a metal with trapped electrons, 0.2 ± 0.1 from a hydride's metal and 0.1 ± 0.2 from an O beside a vacancy. Beside a charged defect that was alone, with no free carriers, the shifts would be roughly 0.2 eV higher for each positive charge and lower for each negative one, which can be 100% of them, and that isn't added. The few drawn atoms leave the zero of the shifts with a hole unsure by about 0.04 eV, or 8% of a shift of 0.5 eV. In five defects' cells, a cutoff of 600 eV or four k-points moved r²SCAN's shifts by at most 0.01 eV, or 2% of their mean size. Between gases, such shifts were within about 5% of those of PySCF with all electrons, though each metal had only two or three gases. No larger cell was tried, and no second code has repeated a film. Against hydroxyls' measured O 1s shifts in eight crystalline hydroxides and oxyhydroxides, r²SCAN's were 14% (0.16 eV) off on average, mostly too small, which passes our bar of 25%. LAK's and HSE06's were 12% off. In amorphous InGaZnO₄, ZnGa₂O₄ and ZnAl₂O₄, seven separations of O 1s from a metal's line, less the same in that metal's own oxide, were 92% (0.23 eV) off in r²SCAN, which misses that bar, though the sources themselves scatter by 0.1 to 0.3 eV. The shifts of metal–metal bonds in GaSe and InSe had the right sign and were 33% too small, but are too few for a test. No shift at a vacancy or a hydride was checked."], "members": [{"member": "cell 1, site 102", "note": "Its form is shallow in r²SCAN, and may ionise in a larger cell. Its form is of a sort that in HSE06 is almost never as stable as charge +1, except in Ga-rich films with no In.", "r²SCAN": 0.0}, {"member": "cell 1, site 148", "note": "Its form is shallow in r²SCAN, and may ionise in a larger cell. Its form leaves a lasting rearrangement of the film. Its form is of a sort that in HSE06 is almost never as stable as charge +1, except in Ga-rich films with no In.", "r²SCAN": -1.0}, {"member": "cell 1, site 87", "note": "Its form is of a sort that in HSE06 is almost never as stable as charge +1, except in Ga-rich films with no In.", "r²SCAN": -1.0}, {"member": "cell 1, site 98", "note": "Its form is shallow in r²SCAN, and may ionise in a larger cell. Its form is of a sort that in HSE06 is almost never as stable as charge +1, except in Ga-rich films with no In.", "r²SCAN": 1.0}, {"member": "cell 2, site 136", "note": "Its form is shallow in r²SCAN, and may ionise in a larger cell. Its form leaves a lasting rearrangement of the film. Its form is of a sort that in HSE06 is almost never as stable as charge +1, except in Ga-rich films with no In.", "r²SCAN": -1.0}, {"member": "cell 2, site 144", "note": "Its form is shallow in r²SCAN, and may ionise in a larger cell. Its form leaves a lasting rearrangement of the film. Its form is of a sort that in HSE06 is almost never as stable as charge +1, except in Ga-rich films with no In.", "r²SCAN": 1.0}, {"member": "cell 2, site 74", "note": "Its form is shallow in r²SCAN, and may ionise in a larger cell. Its form leaves a lasting rearrangement of the film. Its form is of a sort that in HSE06 is almost never as stable as charge +1, except in Ga-rich films with no In. Its form relaxes to another structure in HSE06.", "r²SCAN": 0.0}, {"member": "cell 2, site 76", "note": "Its form leaves a lasting rearrangement of the film. Its form is of a sort that in HSE06 is almost never as stable as charge +1, except in Ga-rich films with no In.", "r²SCAN": 0.0}, {"member": "cell 3, site 103", "note": "Its form is shallow in r²SCAN, and may ionise in a larger cell. Its form is of a sort that in HSE06 is almost never as stable as charge +1, except in Ga-rich films with no In.", "r²SCAN": 0.0}, {"member": "cell 3, site 142", "note": "Its form is shallow in r²SCAN, and may ionise in a larger cell. Its form is of a sort that in HSE06 is almost never as stable as charge +1, except in Ga-rich films with no In.", "r²SCAN": 0.0}, {"member": "cell 3, site 144", "note": "Its form is shallow in r²SCAN, and may ionise in a larger cell. Its form is of a sort that in HSE06 is almost never as stable as charge +1, except in Ga-rich films with no In.", "r²SCAN": 0.0}, {"member": "cell 4, site 122", "note": "Its form is shallow in r²SCAN, and may ionise in a larger cell. Its form is of a sort that in HSE06 is almost never as stable as charge +1, except in Ga-rich films with no In.", "r²SCAN": 1.0}, {"member": "cell 4, site 145", "note": "Its form is shallow in r²SCAN, and may ionise in a larger cell. Its form leaves a lasting rearrangement of the film. Its form is of a sort that in HSE06 is almost never as stable as charge +1, except in Ga-rich films with no In.", "r²SCAN": 2.0}, {"member": "cell 4, site 170", "note": "Its form is shallow in r²SCAN, and may ionise in a larger cell. Its form is of a sort that in HSE06 is almost never as stable as charge +1, except in Ga-rich films with no In.", "r²SCAN": 0.0}, {"member": "cell 4, site 89", "note": "Its form is of a sort that in HSE06 is almost never as stable as charge +1, except in Ga-rich films with no In.", "r²SCAN": 1.0}, {"member": "cell 5, site 174", "note": "Its form leaves a lasting rearrangement of the film. Its form is of a sort that in HSE06 is almost never as stable as charge +1, except in Ga-rich films with no In.", "r²SCAN": -1.0}, {"member": "cell 5, site 76", "note": "Its form is shallow in r²SCAN, and may ionise in a larger cell. Its form is of a sort that in HSE06 is almost never as stable as charge +1, except in Ga-rich films with no In.", "r²SCAN": 0.0}, {"member": "cell 5, site 78", "note": "Its form is shallow in r²SCAN, and may ionise in a larger cell. Its form is of a sort that in HSE06 is almost never as stable as charge +1, except in Ga-rich films with no In.", "r²SCAN": 0.0}, {"member": "cell 5, site 89", "note": "Its form is shallow in r²SCAN, and may ionise in a larger cell. Its form leaves a lasting rearrangement of the film. Its form is of a sort that in HSE06 is almost never as stable as charge +1, except in Ga-rich films with no In.", "r²SCAN": 0.0}, {"member": "cell 6, site 129", "note": "Its form is of a sort that in HSE06 is almost never as stable as charge +1, except in Ga-rich films with no In.", "r²SCAN": -2.0}, {"member": "cell 6, site 151", "note": "Its form is shallow in r²SCAN, and may ionise in a larger cell. Its form lies over another that a wider search found at its site. Its form is of a sort that in HSE06 is almost never as stable as charge +1, except in Ga-rich films with no In.", "r²SCAN": -2.0}, {"member": "cell 6, site 169", "note": "Its form is of a sort that in HSE06 is almost never as stable as charge +1, except in Ga-rich films with no In.", "r²SCAN": -3.0}, {"member": "cell 6, site 172", "note": "Its form leaves a lasting rearrangement of the film. Its form is of a sort that in HSE06 is almost never as stable as charge +1, except in Ga-rich films with no In.", "r²SCAN": -2.0}, {"member": "cell 7, site 149", "note": "Its form is shallow in r²SCAN, and may ionise in a larger cell. Its form leaves a lasting rearrangement of the film. Its form is of a sort that in HSE06 is almost never as stable as charge +1, except in Ga-rich films with no In. Its form relaxes to another structure in HSE06.", "r²SCAN": -1.0}, {"member": "cell 7, site 156", "note": "Its form leaves a lasting rearrangement of the film. Its form is of a sort that in HSE06 is almost never as stable as charge +1, except in Ga-rich films with no In.", "r²SCAN": -2.0}, {"member": "cell 7, site 162", "note": "Its form is shallow in r²SCAN, and may ionise in a larger cell. Its form leaves a lasting rearrangement of the film. Its form lies over another that a wider search found at its site. Its form is of a sort that in HSE06 is almost never as stable as charge +1, except in Ga-rich films with no In.", "r²SCAN": -1.0}, {"member": "cell 7, site 99", "note": "Its form is of a sort that in HSE06 is almost never as stable as charge +1, except in Ga-rich films with no In.", "r²SCAN": 0.0}, {"member": "cell 8, site 112", "note": "Its form leaves a lasting rearrangement of the film. Its form is of a sort that in HSE06 is almost never as stable as charge +1, except in Ga-rich films with no In.", "r²SCAN": 0.0}, {"member": "cell 8, site 134", "note": "Its form leaves a lasting rearrangement of the film. Its form lies over another that a wider search found at its site. Its form is of a sort that in HSE06 is almost never as stable as charge +1, except in Ga-rich films with no In.", "r²SCAN": 0.0}, {"member": "cell 8, site 134, from a search of the whole cell", "note": "Its form is shallow in r²SCAN, and may ionise in a larger cell. Its form leaves a lasting rearrangement of the film. Its form is of a sort that in HSE06 is almost never as stable as charge +1, except in Ga-rich films with no In.", "r²SCAN": 0.0}, {"member": "cell 8, site 176", "note": "Its form leaves a lasting rearrangement of the film. Its form lies over another that a wider search found at its site. Its form is of a sort that in HSE06 is almost never as stable as charge +1, except in Ga-rich films with no In.", "r²SCAN": 0.0}, {"member": "cell 8, site 91", "note": "Its form is shallow in r²SCAN, and may ionise in a larger cell. Its form is of a sort that in HSE06 is almost never as stable as charge +1, except in Ga-rich films with no In.", "r²SCAN": 0.0}]}, {"quantity": "the change from the perfect film in the mean initial-state shift of the O other than a hydroxyl's within 4 Å of the defect at charge +1, in eV", "methods_and_checks": ["Plane-wave PAW DFT in VASP 6.6.1, with the potentials In_d, Ga_d_GW, Zn, O and H, at 450 eV, in a periodic amorphous cell of about 72 metal atoms, made self-consistent at the one k-point (¼, ¼, ¼). Each run begins with a rough one in PBEsol, which in a charged cell gives a BRMIX warning, as it starts from neutral atoms. Every run is a single point at a structure that r²SCAN relaxed in our DFT code, in a cell that a learned potential had quenched. A defect's structure is a minimum from a search about one site. It needn't be the lowest there, nor its charge the stable one. The cell has one defect for about 100 O, and a uniform background cancels any charge. Its O are matched to the perfect film's by the least movement, which also names any vacant site, and a distance from the defect is from the nearest of that site and its H. r²SCAN and LAK are meta-GGAs, and HSE06 is a screened hybrid. A shift is a core electron's binding energy, as XPS sees it, less its element's mean in the perfect cell. An initial-state shift has no hole, and is that of the depth of r²SCAN's 1s level, for the metals too. A shift with the hole comes from the cost in total energy of taking an electron from one atom's O 1s, In 3d, Ga 2p or Zn 2p shell and out of the cell, while the valence electrons relax, without spin, and the atoms and the other core electrons are held. That cost less the 1s level's depth is set against its mean over eight O, or two atoms of that metal, drawn at random from the perfect cell, and the difference is added to the initial-state shift. A defect's cell is aligned with the perfect one on the levels of the half of the atoms that lie furthest from the defect. The atoms described are any hydroxyl's O, the nearest metal to any H on metal and, where electrons are trapped, the nearby metal or pair of metals whose spheres gain most s electrons in r²SCAN. Beside an H, those must also match the metals that hold the electrons in our DFT code. If that leaves no O or no metal, the most changed one is added, which is that within 4 Å whose 1s level the defect moves most, up or down. In, Ga and Zn count as bonded to O within 2.65, 2.35 and 2.5 Å, and to H within 2.45, 2.2 and 2.25, and H to O within 1.3. An initial-state shift can have the wrong sign beside a defect: in our first 450 or so defects, r²SCAN's hole added 0.4 to 1.0 eV at a hydroxyl, and took 0.3 to 1.0 eV from a metal with trapped electrons, 0.2 ± 0.1 from a hydride's metal and 0.1 ± 0.2 from an O beside a vacancy. Beside a charged defect that was alone, with no free carriers, the shifts would be roughly 0.2 eV higher for each positive charge and lower for each negative one, which can be 100% of them, and that isn't added. The few drawn atoms leave the zero of the shifts with a hole unsure by about 0.04 eV, or 8% of a shift of 0.5 eV. In five defects' cells, a cutoff of 600 eV or four k-points moved r²SCAN's shifts by at most 0.01 eV, or 2% of their mean size. Between gases, such shifts were within about 5% of those of PySCF with all electrons, though each metal had only two or three gases. No larger cell was tried, and no second code has repeated a film. Against hydroxyls' measured O 1s shifts in eight crystalline hydroxides and oxyhydroxides, r²SCAN's were 14% (0.16 eV) off on average, mostly too small, which passes our bar of 25%. LAK's and HSE06's were 12% off. In amorphous InGaZnO₄, ZnGa₂O₄ and ZnAl₂O₄, seven separations of O 1s from a metal's line, less the same in that metal's own oxide, were 92% (0.23 eV) off in r²SCAN, which misses that bar, though the sources themselves scatter by 0.1 to 0.3 eV. The shifts of metal–metal bonds in GaSe and InSe had the right sign and were 33% too small, but are too few for a test. No shift at a vacancy or a hydride was checked."], "members": [{"member": "cell 1, site 102", "r²SCAN": 0.13}, {"member": "cell 1, site 148", "r²SCAN": 0.09}, {"member": "cell 1, site 87", "r²SCAN": 0.09}, {"member": "cell 1, site 98", "note": "Its form leaves a lasting rearrangement of the film. Its form lies over another that a wider search found at its site.", "r²SCAN": -0.02}, {"member": "cell 2, site 136", "note": "Its form leaves a lasting rearrangement of the film.", "r²SCAN": 0.1}, {"member": "cell 2, site 144", "note": "Its form leaves a lasting rearrangement of the film.", "r²SCAN": 0.08}, {"member": "cell 2, site 74", "note": "Its form leaves a lasting rearrangement of the film.", "r²SCAN": -0.01}, {"member": "cell 2, site 76", "note": "Its form relaxes to another structure in HSE06.", "r²SCAN": 0.15}, {"member": "cell 3, site 103", "r²SCAN": 0.0}, {"member": "cell 3, site 130", "r²SCAN": 0.17}, {"member": "cell 3, site 142", "r²SCAN": 0.15}, {"member": "cell 3, site 144", "note": "Its form leaves a lasting rearrangement of the film.", "r²SCAN": 0.08}, {"member": "cell 4, site 122", "note": "Its form leaves a lasting rearrangement of the film.", "r²SCAN": 0.04}, {"member": "cell 4, site 145", "note": "Its form leaves a lasting rearrangement of the film.", "r²SCAN": 0.06}, {"member": "cell 4, site 170", "note": "Its form lies over another that a wider search found at its site."}, {"member": "cell 4, site 170, from a later search", "note": "Its form leaves a lasting rearrangement of the film.", "r²SCAN": -0.01}, {"member": "cell 4, site 89", "note": "Its form lies over another that a wider search found at its site.", "r²SCAN": 0.14}, {"member": "cell 5, site 174", "r²SCAN": 0.18}, {"member": "cell 5, site 76", "r²SCAN": 0.17}, {"member": "cell 5, site 78", "r²SCAN": 0.17}, {"member": "cell 5, site 89"}, {"member": "cell 6, site 129", "r²SCAN": 0.14}, {"member": "cell 6, site 151", "r²SCAN": 0.13}, {"member": "cell 6, site 169", "r²SCAN": 0.02}, {"member": "cell 6, site 172", "r²SCAN": 0.14}, {"member": "cell 7, site 149", "r²SCAN": 0.12}, {"member": "cell 7, site 156", "note": "Its form leaves a lasting rearrangement of the film.", "r²SCAN": 0.06}, {"member": "cell 7, site 162", "note": "Its form leaves a lasting rearrangement of the film.", "r²SCAN": 0.04}, {"member": "cell 7, site 99", "r²SCAN": 0.11}, {"member": "cell 8, site 112", "r²SCAN": 0.18}, {"member": "cell 8, site 134", "note": "Its form leaves a lasting rearrangement of the film.", "r²SCAN": -0.03}, {"member": "cell 8, site 176", "r²SCAN": 0.0}, {"member": "cell 8, site 91", "r²SCAN": 0.09}]}, {"quantity": "the change from the perfect film in the number of the cell's O other than a hydroxyl's with an initial-state shift of over +0.8 eV at charge +1", "methods_and_checks": ["Plane-wave PAW DFT in VASP 6.6.1, with the potentials In_d, Ga_d_GW, Zn, O and H, at 450 eV, in a periodic amorphous cell of about 72 metal atoms, made self-consistent at the one k-point (¼, ¼, ¼). Each run begins with a rough one in PBEsol, which in a charged cell gives a BRMIX warning, as it starts from neutral atoms. Every run is a single point at a structure that r²SCAN relaxed in our DFT code, in a cell that a learned potential had quenched. A defect's structure is a minimum from a search about one site. It needn't be the lowest there, nor its charge the stable one. The cell has one defect for about 100 O, and a uniform background cancels any charge. Its O are matched to the perfect film's by the least movement, which also names any vacant site, and a distance from the defect is from the nearest of that site and its H. r²SCAN and LAK are meta-GGAs, and HSE06 is a screened hybrid. A shift is a core electron's binding energy, as XPS sees it, less its element's mean in the perfect cell. An initial-state shift has no hole, and is that of the depth of r²SCAN's 1s level, for the metals too. A shift with the hole comes from the cost in total energy of taking an electron from one atom's O 1s, In 3d, Ga 2p or Zn 2p shell and out of the cell, while the valence electrons relax, without spin, and the atoms and the other core electrons are held. That cost less the 1s level's depth is set against its mean over eight O, or two atoms of that metal, drawn at random from the perfect cell, and the difference is added to the initial-state shift. A defect's cell is aligned with the perfect one on the levels of the half of the atoms that lie furthest from the defect. The atoms described are any hydroxyl's O, the nearest metal to any H on metal and, where electrons are trapped, the nearby metal or pair of metals whose spheres gain most s electrons in r²SCAN. Beside an H, those must also match the metals that hold the electrons in our DFT code. If that leaves no O or no metal, the most changed one is added, which is that within 4 Å whose 1s level the defect moves most, up or down. In, Ga and Zn count as bonded to O within 2.65, 2.35 and 2.5 Å, and to H within 2.45, 2.2 and 2.25, and H to O within 1.3. An initial-state shift can have the wrong sign beside a defect: in our first 450 or so defects, r²SCAN's hole added 0.4 to 1.0 eV at a hydroxyl, and took 0.3 to 1.0 eV from a metal with trapped electrons, 0.2 ± 0.1 from a hydride's metal and 0.1 ± 0.2 from an O beside a vacancy. Beside a charged defect that was alone, with no free carriers, the shifts would be roughly 0.2 eV higher for each positive charge and lower for each negative one, which can be 100% of them, and that isn't added. The few drawn atoms leave the zero of the shifts with a hole unsure by about 0.04 eV, or 8% of a shift of 0.5 eV. In five defects' cells, a cutoff of 600 eV or four k-points moved r²SCAN's shifts by at most 0.01 eV, or 2% of their mean size. Between gases, such shifts were within about 5% of those of PySCF with all electrons, though each metal had only two or three gases. No larger cell was tried, and no second code has repeated a film. Against hydroxyls' measured O 1s shifts in eight crystalline hydroxides and oxyhydroxides, r²SCAN's were 14% (0.16 eV) off on average, mostly too small, which passes our bar of 25%. LAK's and HSE06's were 12% off. In amorphous InGaZnO₄, ZnGa₂O₄ and ZnAl₂O₄, seven separations of O 1s from a metal's line, less the same in that metal's own oxide, were 92% (0.23 eV) off in r²SCAN, which misses that bar, though the sources themselves scatter by 0.1 to 0.3 eV. The shifts of metal–metal bonds in GaSe and InSe had the right sign and were 33% too small, but are too few for a test. No shift at a vacancy or a hydride was checked."], "members": [{"member": "cell 1, site 102", "r²SCAN": 1.0}, {"member": "cell 1, site 148", "r²SCAN": 1.0}, {"member": "cell 1, site 87", "r²SCAN": 0.0}, {"member": "cell 1, site 98", "note": "Its form leaves a lasting rearrangement of the film. Its form lies over another that a wider search found at its site.", "r²SCAN": 0.0}, {"member": "cell 2, site 136", "note": "Its form leaves a lasting rearrangement of the film.", "r²SCAN": -1.0}, {"member": "cell 2, site 144", "note": "Its form leaves a lasting rearrangement of the film.", "r²SCAN": 0.0}, {"member": "cell 2, site 74", "note": "Its form leaves a lasting rearrangement of the film.", "r²SCAN": 1.0}, {"member": "cell 2, site 76", "note": "Its form relaxes to another structure in HSE06.", "r²SCAN": 0.0}, {"member": "cell 3, site 103", "r²SCAN": 0.0}, {"member": "cell 3, site 130", "r²SCAN": 0.0}, {"member": "cell 3, site 142", "r²SCAN": 1.0}, {"member": "cell 3, site 144", "note": "Its form leaves a lasting rearrangement of the film.", "r²SCAN": 0.0}, {"member": "cell 4, site 122", "note": "Its form leaves a lasting rearrangement of the film.", "r²SCAN": 0.0}, {"member": "cell 4, site 145", "note": "Its form leaves a lasting rearrangement of the film.", "r²SCAN": 1.0}, {"member": "cell 4, site 170", "note": "Its form lies over another that a wider search found at its site.", "r²SCAN": 0.0}, {"member": "cell 4, site 170, from a later search", "note": "Its form leaves a lasting rearrangement of the film.", "r²SCAN": 0.0}, {"member": "cell 4, site 89", "note": "Its form lies over another that a wider search found at its site.", "r²SCAN": 0.0}, {"member": "cell 5, site 174", "r²SCAN": 1.0}, {"member": "cell 5, site 76", "r²SCAN": 0.0}, {"member": "cell 5, site 78", "r²SCAN": 0.0}, {"member": "cell 5, site 89", "r²SCAN": 0.0}, {"member": "cell 6, site 129", "r²SCAN": 0.0}, {"member": "cell 6, site 151", "r²SCAN": -1.0}, {"member": "cell 6, site 169", "r²SCAN": -2.0}, {"member": "cell 6, site 172", "r²SCAN": 0.0}, {"member": "cell 7, site 149", "r²SCAN": 0.0}, {"member": "cell 7, site 156", "note": "Its form leaves a lasting rearrangement of the film.", "r²SCAN": 0.0}, {"member": "cell 7, site 162", "note": "Its form leaves a lasting rearrangement of the film.", "r²SCAN": 0.0}, {"member": "cell 7, site 99", "r²SCAN": 0.0}, {"member": "cell 8, site 112", "r²SCAN": 0.0}, {"member": "cell 8, site 134", "note": "Its form leaves a lasting rearrangement of the film.", "r²SCAN": 0.0}, {"member": "cell 8, site 176", "r²SCAN": 0.0}, {"member": "cell 8, site 91", "r²SCAN": 0.0}]}, {"quantity": "the In 3d shift of a metal with a share of the trapped electrons at charge −1 (with two electrons trapped on metals), with the hole, in eV", "methods_and_checks": ["Plane-wave PAW DFT in VASP 6.6.1, with the potentials In_d, Ga_d_GW, Zn, O and H, at 450 eV, in a periodic amorphous cell of about 72 metal atoms, made self-consistent at the one k-point (¼, ¼, ¼). Each run begins with a rough one in PBEsol, which in a charged cell gives a BRMIX warning, as it starts from neutral atoms. Every run is a single point at a structure that r²SCAN relaxed in our DFT code, in a cell that a learned potential had quenched. A defect's structure is a minimum from a search about one site. It needn't be the lowest there, nor its charge the stable one. The cell has one defect for about 100 O, and a uniform background cancels any charge. Its O are matched to the perfect film's by the least movement, which also names any vacant site, and a distance from the defect is from the nearest of that site and its H. r²SCAN and LAK are meta-GGAs, and HSE06 is a screened hybrid. A shift is a core electron's binding energy, as XPS sees it, less its element's mean in the perfect cell. An initial-state shift has no hole, and is that of the depth of r²SCAN's 1s level, for the metals too. A shift with the hole comes from the cost in total energy of taking an electron from one atom's O 1s, In 3d, Ga 2p or Zn 2p shell and out of the cell, while the valence electrons relax, without spin, and the atoms and the other core electrons are held. That cost less the 1s level's depth is set against its mean over eight O, or two atoms of that metal, drawn at random from the perfect cell, and the difference is added to the initial-state shift. A defect's cell is aligned with the perfect one on the levels of the half of the atoms that lie furthest from the defect. The atoms described are any hydroxyl's O, the nearest metal to any H on metal and, where electrons are trapped, the nearby metal or pair of metals whose spheres gain most s electrons in r²SCAN. Beside an H, those must also match the metals that hold the electrons in our DFT code. If that leaves no O or no metal, the most changed one is added, which is that within 4 Å whose 1s level the defect moves most, up or down. In, Ga and Zn count as bonded to O within 2.65, 2.35 and 2.5 Å, and to H within 2.45, 2.2 and 2.25, and H to O within 1.3. An initial-state shift can have the wrong sign beside a defect: in our first 450 or so defects, r²SCAN's hole added 0.4 to 1.0 eV at a hydroxyl, and took 0.3 to 1.0 eV from a metal with trapped electrons, 0.2 ± 0.1 from a hydride's metal and 0.1 ± 0.2 from an O beside a vacancy. Beside a charged defect that was alone, with no free carriers, the shifts would be roughly 0.2 eV higher for each positive charge and lower for each negative one, which can be 100% of them, and that isn't added. The few drawn atoms leave the zero of the shifts with a hole unsure by about 0.04 eV, or 8% of a shift of 0.5 eV. In five defects' cells, a cutoff of 600 eV or four k-points moved r²SCAN's shifts by at most 0.01 eV, or 2% of their mean size. Between gases, such shifts were within about 5% of those of PySCF with all electrons, though each metal had only two or three gases. No larger cell was tried, and no second code has repeated a film. Against hydroxyls' measured O 1s shifts in eight crystalline hydroxides and oxyhydroxides, r²SCAN's were 14% (0.16 eV) off on average, mostly too small, which passes our bar of 25%. LAK's and HSE06's were 12% off. In amorphous InGaZnO₄, ZnGa₂O₄ and ZnAl₂O₄, seven separations of O 1s from a metal's line, less the same in that metal's own oxide, were 92% (0.23 eV) off in r²SCAN, which misses that bar, though the sources themselves scatter by 0.1 to 0.3 eV. The shifts of metal–metal bonds in GaSe and InSe had the right sign and were 33% too small, but are too few for a test. No shift at a vacancy or a hydride was checked."], "members": [{"member": "cell 1, site 102, In 44 (4 O)", "note": "Its form is shallow in r²SCAN, and may ionise in a larger cell. Its form is of a sort that in HSE06 is almost never as stable as charge +1, except in Ga-rich films with no In.", "r²SCAN": -0.25, "LAK": -0.3}, {"member": "cell 1, site 102, In 50 (3 O)", "note": "Its form is shallow in r²SCAN, and may ionise in a larger cell. Its form is of a sort that in HSE06 is almost never as stable as charge +1, except in Ga-rich films with no In.", "r²SCAN": -0.54, "LAK": -0.62, "HSE06": -0.63}, {"member": "cell 1, site 148, In 30 (4 O)", "note": "Its form is shallow in r²SCAN, and may ionise in a larger cell. Its form leaves a lasting rearrangement of the film. Its form is of a sort that in HSE06 is almost never as stable as charge +1, except in Ga-rich films with no In.", "r²SCAN": -0.71, "LAK": -0.72, "HSE06": -0.85}, {"member": "cell 1, site 148, In 31 (5 O)", "note": "Its form is shallow in r²SCAN, and may ionise in a larger cell. Its form leaves a lasting rearrangement of the film. Its form is of a sort that in HSE06 is almost never as stable as charge +1, except in Ga-rich films with no In.", "r²SCAN": -0.8, "LAK": -0.9, "HSE06": -0.91}, {"member": "cell 1, site 87, In 49 (3 O)", "note": "Its form is of a sort that in HSE06 is almost never as stable as charge +1, except in Ga-rich films with no In."}, {"member": "cell 1, site 98, In 22 (5 O)", "note": "Its form is shallow in r²SCAN, and may ionise in a larger cell. Its form is of a sort that in HSE06 is almost never as stable as charge +1, except in Ga-rich films with no In.", "r²SCAN": -0.41, "LAK": -0.46, "HSE06": -0.48}, {"member": "cell 1, site 98, In 52 (4 O)", "note": "Its form is shallow in r²SCAN, and may ionise in a larger cell. Its form is of a sort that in HSE06 is almost never as stable as charge +1, except in Ga-rich films with no In.", "r²SCAN": -0.26, "LAK": -0.28, "HSE06": -0.32}, {"note": "Its form is shallow in r²SCAN, and may ionise in a larger cell. Its form leaves a lasting rearrangement of the film. Its form is of a sort that in HSE06 is almost never as stable as charge +1, except in Ga-rich films with no In.", "LAK": -0.28}, {"note": "Its form is shallow in r²SCAN, and may ionise in a larger cell. Its form leaves a lasting rearrangement of the film. Its form is of a sort that in HSE06 is almost never as stable as charge +1, except in Ga-rich films with no In.", "r²SCAN": -0.19, "LAK": -0.21, "HSE06": -0.19}, {"member": "cell 2, site 144, In 13 (4 O)", "note": "Its form is shallow in r²SCAN, and may ionise in a larger cell. Its form leaves a lasting rearrangement of the film. Its form is of a sort that in HSE06 is almost never as stable as charge +1, except in Ga-rich films with no In.", "r²SCAN": -0.48, "HSE06": -0.56}, {"member": "cell 2, site 144, In 34 (4 O)", "note": "Its form is shallow in r²SCAN, and may ionise in a larger cell. Its form leaves a lasting rearrangement of the film. Its form is of a sort that in HSE06 is almost never as stable as charge +1, except in Ga-rich films with no In.", "r²SCAN": -0.17, "LAK": -0.22, "HSE06": -0.22}, {"member": "cell 2, site 74, In 13 (5 O)", "note": "Its form is shallow in r²SCAN, and may ionise in a larger cell. Its form leaves a lasting rearrangement of the film. Its form is of a sort that in HSE06 is almost never as stable as charge +1, except in Ga-rich films with no In. Its form relaxes to another structure in HSE06.", "r²SCAN": -0.25, "LAK": -0.26, "HSE06": -0.3}, {"member": "cell 2, site 74, In 34 (4 O)", "note": "Its form is shallow in r²SCAN, and may ionise in a larger cell. Its form leaves a lasting rearrangement of the film. Its form is of a sort that in HSE06 is almost never as stable as charge +1, except in Ga-rich films with no In. Its form relaxes to another structure in HSE06.", "r²SCAN": -0.15, "LAK": -0.2, "HSE06": -0.18}, {"member": "cell 2, site 76, In 44 (4 O)", "note": "Its form leaves a lasting rearrangement of the film. Its form is of a sort that in HSE06 is almost never as stable as charge +1, except in Ga-rich films with no In.", "r²SCAN": -0.32, "HSE06": -0.37}, {"member": "cell 3, site 103, In 5 (5 O)", "note": "Its form is shallow in r²SCAN, and may ionise in a larger cell. Its form is of a sort that in HSE06 is almost never as stable as charge +1, except in Ga-rich films with no In.", "r²SCAN": -0.58, "LAK": -0.61, "HSE06": -0.68}, {"member": "cell 3, site 103, In 51 (4 O)", "note": "Its form is shallow in r²SCAN, and may ionise in a larger cell. Its form is of a sort that in HSE06 is almost never as stable as charge +1, except in Ga-rich films with no In.", "r²SCAN": -0.61, "LAK": -0.68, "HSE06": -0.71}, {"member": "cell 3, site 142, In 0 (4 O)", "note": "Its form is shallow in r²SCAN, and may ionise in a larger cell. Its form is of a sort that in HSE06 is almost never as stable as charge +1, except in Ga-rich films with no In.", "r²SCAN": -0.6, "LAK": -0.62, "HSE06": -0.75}, {"member": "cell 3, site 144, In 37 (3 O)", "note": "Its form is shallow in r²SCAN, and may ionise in a larger cell. Its form is of a sort that in HSE06 is almost never as stable as charge +1, except in Ga-rich films with no In.", "r²SCAN": -0.55, "LAK": -0.58, "HSE06": -0.59}, {"member": "cell 4, site 122, In 18 (3 O)", "note": "Its form is shallow in r²SCAN, and may ionise in a larger cell. Its form is of a sort that in HSE06 is almost never as stable as charge +1, except in Ga-rich films with no In.", "r²SCAN": -0.54, "LAK": -0.6, "HSE06": -0.59}, {"member": "cell 4, site 122, In 36 (4 O)", "note": "Its form is shallow in r²SCAN, and may ionise in a larger cell. Its form is of a sort that in HSE06 is almost never as stable as charge +1, except in Ga-rich films with no In.", "r²SCAN": -0.04, "LAK": -0.08, "HSE06": -0.1}, {"member": "cell 4, site 145, In 10 (4 O)", "note": "Its form is shallow in r²SCAN, and may ionise in a larger cell. Its form leaves a lasting rearrangement of the film. Its form is of a sort that in HSE06 is almost never as stable as charge +1, except in Ga-rich films with no In.", "r²SCAN": -0.81, "LAK": -0.84, "HSE06": -0.94}, {"member": "cell 4, site 145, In 43 (5 O)", "note": "Its form is shallow in r²SCAN, and may ionise in a larger cell. Its form leaves a lasting rearrangement of the film. Its form is of a sort that in HSE06 is almost never as stable as charge +1, except in Ga-rich films with no In.", "r²SCAN": -0.92, "LAK": -1.01, "HSE06": -1.05}, {"member": "cell 4, site 170, In 12 (5 O)", "note": "Its form is shallow in r²SCAN, and may ionise in a larger cell. Its form is of a sort that in HSE06 is almost never as stable as charge +1, except in Ga-rich films with no In.", "r²SCAN": -0.81, "LAK": -0.91, "HSE06": -0.96}, {"member": "cell 4, site 170, In 5 (4 O)", "note": "Its form is shallow in r²SCAN, and may ionise in a larger cell. Its form is of a sort that in HSE06 is almost never as stable as charge +1, except in Ga-rich films with no In.", "r²SCAN": -0.8, "LAK": -0.86, "HSE06": -0.95}, {"member": "cell 4, site 89, In 18 (3 O)", "note": "Its form is of a sort that in HSE06 is almost never as stable as charge +1, except in Ga-rich films with no In.", "r²SCAN": -0.31, "LAK": -0.38, "HSE06": -0.35}, {"member": "cell 5, site 174, In 26 (4 O)", "note": "Its form leaves a lasting rearrangement of the film. Its form is of a sort that in HSE06 is almost never as stable as charge +1, except in Ga-rich films with no In.", "r²SCAN": -0.14, "LAK": -0.15, "HSE06": -0.17}, {"member": "cell 5, site 174, In 43 (4 O)", "note": "Its form leaves a lasting rearrangement of the film. Its form is of a sort that in HSE06 is almost never as stable as charge +1, except in Ga-rich films with no In.", "r²SCAN": -0.27, "HSE06": -0.3}, {"member": "cell 5, site 78, In 19 (4 O)", "note": "Its form is shallow in r²SCAN, and may ionise in a larger cell. Its form is of a sort that in HSE06 is almost never as stable as charge +1, except in Ga-rich films with no In.", "r²SCAN": -0.24, "LAK": -0.3, "HSE06": -0.28}, {"member": "cell 5, site 78, In 41 (4 O)", "note": "Its form is shallow in r²SCAN, and may ionise in a larger cell. Its form is of a sort that in HSE06 is almost never as stable as charge +1, except in Ga-rich films with no In.", "r²SCAN": -0.24, "LAK": -0.27, "HSE06": -0.3}, {"member": "cell 5, site 89, In 29 (3 O)", "note": "Its form is shallow in r²SCAN, and may ionise in a larger cell. Its form leaves a lasting rearrangement of the film. Its form is of a sort that in HSE06 is almost never as stable as charge +1, except in Ga-rich films with no In.", "r²SCAN": -0.28, "LAK": -0.35, "HSE06": -0.32}, {"member": "cell 5, site 89, In 46 (4 O)", "note": "Its form is shallow in r²SCAN, and may ionise in a larger cell. Its form leaves a lasting rearrangement of the film. Its form is of a sort that in HSE06 is almost never as stable as charge +1, except in Ga-rich films with no In.", "r²SCAN": -0.35, "LAK": -0.41, "HSE06": -0.42}, {"member": "cell 6, site 129, In 14 (3 O)", "note": "Its form is of a sort that in HSE06 is almost never as stable as charge +1, except in Ga-rich films with no In.", "r²SCAN": -0.27, "LAK": -0.25, "HSE06": -0.31}, {"member": "cell 6, site 151, In 9 (5 O)", "note": "Its form is shallow in r²SCAN, and may ionise in a larger cell. Its form lies over another that a wider search found at its site. Its form is of a sort that in HSE06 is almost never as stable as charge +1, except in Ga-rich films with no In.", "r²SCAN": -0.6, "LAK": -0.64, "HSE06": -0.71}, {"member": "cell 6, site 169, In 24 (3 O)", "note": "Its form is of a sort that in HSE06 is almost never as stable as charge +1, except in Ga-rich films with no In.", "r²SCAN": 0.11, "LAK": 0.11, "HSE06": 0.11}, {"member": "cell 6, site 172, In 17 (5 O)", "note": "Its form leaves a lasting rearrangement of the film. Its form is of a sort that in HSE06 is almost never as stable as charge +1, except in Ga-rich films with no In.", "r²SCAN": -0.5, "LAK": -0.55, "HSE06": -0.56}, {"member": "cell 6, site 172, In 41 (4 O)", "note": "Its form leaves a lasting rearrangement of the film. Its form is of a sort that in HSE06 is almost never as stable as charge +1, except in Ga-rich films with no In.", "r²SCAN": -0.26, "LAK": -0.28, "HSE06": -0.31}, {"member": "cell 7, site 156, In 19 (3 O)", "note": "Its form leaves a lasting rearrangement of the film. Its form is of a sort that in HSE06 is almost never as stable as charge +1, except in Ga-rich films with no In.", "r²SCAN": -0.13, "LAK": -0.12, "HSE06": -0.15}, {"member": "cell 7, site 156, In 42 (4 O)", "note": "Its form leaves a lasting rearrangement of the film. Its form is of a sort that in HSE06 is almost never as stable as charge +1, except in Ga-rich films with no In.", "r²SCAN": -0.4, "LAK": -0.47, "HSE06": -0.43}, {"member": "cell 7, site 162, In 17 (5 O)", "note": "Its form is shallow in r²SCAN, and may ionise in a larger cell. Its form leaves a lasting rearrangement of the film. Its form lies over another that a wider search found at its site. Its form is of a sort that in HSE06 is almost never as stable as charge +1, except in Ga-rich films with no In.", "r²SCAN": -0.62, "LAK": -0.61, "HSE06": -0.7}, {"member": "cell 7, site 162, In 24 (5 O)", "note": "Its form is shallow in r²SCAN, and may ionise in a larger cell. Its form leaves a lasting rearrangement of the film. Its form lies over another that a wider search found at its site. Its form is of a sort that in HSE06 is almost never as stable as charge +1, except in Ga-rich films with no In.", "r²SCAN": -0.26, "LAK": -0.28, "HSE06": -0.32}, {"member": "cell 7, site 99, In 19 (4 O)", "note": "Its form is of a sort that in HSE06 is almost never as stable as charge +1, except in Ga-rich films with no In.", "r²SCAN": -0.45, "LAK": -0.43, "HSE06": -0.52}, {"member": "cell 7, site 99, In 50 (4 O)", "note": "Its form is of a sort that in HSE06 is almost never as stable as charge +1, except in Ga-rich films with no In.", "r²SCAN": -0.6, "LAK": -0.61, "HSE06": -0.65}, {"member": "cell 8, site 112, In 38 (5 O)", "note": "Its form leaves a lasting rearrangement of the film. Its form is of a sort that in HSE06 is almost never as stable as charge +1, except in Ga-rich films with no In.", "r²SCAN": -0.12, "LAK": -0.14}, {"member": "cell 8, site 112, In 52 (3 O)", "note": "Its form leaves a lasting rearrangement of the film. Its form is of a sort that in HSE06 is almost never as stable as charge +1, except in Ga-rich films with no In.", "r²SCAN": -0.15, "LAK": -0.14, "HSE06": -0.17}, {"member": "cell 8, site 134, In 36 (4 O)", "note": "Its form leaves a lasting rearrangement of the film. Its form lies over another that a wider search found at its site. Its form is of a sort that in HSE06 is almost never as stable as charge +1, except in Ga-rich films with no In.", "r²SCAN": -0.14, "LAK": -0.12}, {"member": "cell 8, site 134, from a search of the whole cell, In 7 (3 O)", "note": "Its form is shallow in r²SCAN, and may ionise in a larger cell. Its form leaves a lasting rearrangement of the film. Its form is of a sort that in HSE06 is almost never as stable as charge +1, except in Ga-rich films with no In.", "r²SCAN": -0.46, "LAK": -0.5, "HSE06": -0.53}, {"member": "cell 8, site 91, In 27 (5 O)", "note": "Its form is shallow in r²SCAN, and may ionise in a larger cell. Its form is of a sort that in HSE06 is almost never as stable as charge +1, except in Ga-rich films with no In.", "r²SCAN": -0.73, "LAK": -0.82, "HSE06": -0.84}, {"member": "cell 8, site 91, In 34 (4 O)", "note": "Its form is shallow in r²SCAN, and may ionise in a larger cell. Its form is of a sort that in HSE06 is almost never as stable as charge +1, except in Ga-rich films with no In.", "r²SCAN": -0.85, "LAK": -0.92, "HSE06": -0.96}]}, {"quantity": "the In 3d shift of the most changed metal within 4 Å at charge +1, with the hole, in eV", "methods_and_checks": ["Plane-wave PAW DFT in VASP 6.6.1, with the potentials In_d, Ga_d_GW, Zn, O and H, at 450 eV, in a periodic amorphous cell of about 72 metal atoms, made self-consistent at the one k-point (¼, ¼, ¼). Each run begins with a rough one in PBEsol, which in a charged cell gives a BRMIX warning, as it starts from neutral atoms. Every run is a single point at a structure that r²SCAN relaxed in our DFT code, in a cell that a learned potential had quenched. A defect's structure is a minimum from a search about one site. It needn't be the lowest there, nor its charge the stable one. The cell has one defect for about 100 O, and a uniform background cancels any charge. Its O are matched to the perfect film's by the least movement, which also names any vacant site, and a distance from the defect is from the nearest of that site and its H. r²SCAN and LAK are meta-GGAs, and HSE06 is a screened hybrid. A shift is a core electron's binding energy, as XPS sees it, less its element's mean in the perfect cell. An initial-state shift has no hole, and is that of the depth of r²SCAN's 1s level, for the metals too. A shift with the hole comes from the cost in total energy of taking an electron from one atom's O 1s, In 3d, Ga 2p or Zn 2p shell and out of the cell, while the valence electrons relax, without spin, and the atoms and the other core electrons are held. That cost less the 1s level's depth is set against its mean over eight O, or two atoms of that metal, drawn at random from the perfect cell, and the difference is added to the initial-state shift. A defect's cell is aligned with the perfect one on the levels of the half of the atoms that lie furthest from the defect. The atoms described are any hydroxyl's O, the nearest metal to any H on metal and, where electrons are trapped, the nearby metal or pair of metals whose spheres gain most s electrons in r²SCAN. Beside an H, those must also match the metals that hold the electrons in our DFT code. If that leaves no O or no metal, the most changed one is added, which is that within 4 Å whose 1s level the defect moves most, up or down. In, Ga and Zn count as bonded to O within 2.65, 2.35 and 2.5 Å, and to H within 2.45, 2.2 and 2.25, and H to O within 1.3. An initial-state shift can have the wrong sign beside a defect: in our first 450 or so defects, r²SCAN's hole added 0.4 to 1.0 eV at a hydroxyl, and took 0.3 to 1.0 eV from a metal with trapped electrons, 0.2 ± 0.1 from a hydride's metal and 0.1 ± 0.2 from an O beside a vacancy. Beside a charged defect that was alone, with no free carriers, the shifts would be roughly 0.2 eV higher for each positive charge and lower for each negative one, which can be 100% of them, and that isn't added. The few drawn atoms leave the zero of the shifts with a hole unsure by about 0.04 eV, or 8% of a shift of 0.5 eV. In five defects' cells, a cutoff of 600 eV or four k-points moved r²SCAN's shifts by at most 0.01 eV, or 2% of their mean size. Between gases, such shifts were within about 5% of those of PySCF with all electrons, though each metal had only two or three gases. No larger cell was tried, and no second code has repeated a film. Against hydroxyls' measured O 1s shifts in eight crystalline hydroxides and oxyhydroxides, r²SCAN's were 14% (0.16 eV) off on average, mostly too small, which passes our bar of 25%. LAK's and HSE06's were 12% off. In amorphous InGaZnO₄, ZnGa₂O₄ and ZnAl₂O₄, seven separations of O 1s from a metal's line, less the same in that metal's own oxide, were 92% (0.23 eV) off in r²SCAN, which misses that bar, though the sources themselves scatter by 0.1 to 0.3 eV. The shifts of metal–metal bonds in GaSe and InSe had the right sign and were 33% too small, but are too few for a test. No shift at a vacancy or a hydride was checked."], "members": [{"member": "cell 1, site 102, In 52 (5 O)", "r²SCAN": 0.68, "LAK": 0.7, "HSE06": 0.71}, {"member": "cell 1, site 87, In 5 (5 O)", "LAK": 0.3, "HSE06": 0.32}, {"member": "cell 1, site 98, In 24 (7 O)", "note": "Its form leaves a lasting rearrangement of the film. Its form lies over another that a wider search found at its site.", "r²SCAN": -0.04, "LAK": -0.03, "HSE06": -0.06}, {"note": "Its form leaves a lasting rearrangement of the film.", "r²SCAN": 0.49, "LAK": 0.53}, {"member": "cell 2, site 144, In 6 (6 O)", "note": "Its form leaves a lasting rearrangement of the film.", "r²SCAN": 0.54, "LAK": 0.59, "HSE06": 0.56}, {"member": "cell 3, site 103, In 38 (5 O)", "r²SCAN": 0.15, "LAK": 0.14, "HSE06": 0.17}, {"member": "cell 3, site 142, In 19 (6 O)", "r²SCAN": -0.08, "LAK": -0.09, "HSE06": -0.08}, {"member": "cell 3, site 144, In 1 (6 O)", "note": "Its form leaves a lasting rearrangement of the film.", "r²SCAN": 0.13, "LAK": 0.13, "HSE06": 0.12}, {"member": "cell 4, site 122, In 14 (6 O)", "note": "Its form leaves a lasting rearrangement of the film.", "r²SCAN": -0.44, "LAK": -0.45, "HSE06": -0.46}, {"member": "cell 4, site 145, In 38 (6 O)", "note": "Its form leaves a lasting rearrangement of the film.", "r²SCAN": -0.12, "LAK": -0.1, "HSE06": -0.12}, {"member": "cell 4, site 170, In 23 (6 O)", "note": "Its form lies over another that a wider search found at its site.", "r²SCAN": 0.25, "LAK": 0.28, "HSE06": 0.25}, {"member": "cell 4, site 170, from a later search, In 38 (6 O)", "note": "Its form leaves a lasting rearrangement of the film.", "r²SCAN": -0.2, "LAK": -0.19, "HSE06": -0.22}, {"member": "cell 4, site 89, In 32 (5 O)", "note": "Its form lies over another that a wider search found at its site.", "r²SCAN": -0.04, "LAK": -0.04, "HSE06": -0.04}, {"member": "cell 5, site 76, In 9 (6 O)", "LAK": 0.35, "HSE06": 0.35}, {"member": "cell 5, site 89, In 42 (5 O)", "r²SCAN": 0.31, "LAK": 0.28, "HSE06": 0.32}, {"member": "cell 6, site 129, In 37 (5 O)", "r²SCAN": 0.45, "LAK": 0.45, "HSE06": 0.46}, {"member": "cell 6, site 169, In 15 (6 O)", "r²SCAN": 0.1, "LAK": 0.1, "HSE06": 0.09}, {"member": "cell 6, site 172, In 39 (6 O)", "LAK": 0.25, "HSE06": 0.22}, {"member": "cell 7, site 149, In 3 (4 O)", "r²SCAN": 0.75, "LAK": 0.76, "HSE06": 0.79}, {"member": "cell 7, site 156, In 14 (6 O)", "note": "Its form leaves a lasting rearrangement of the film.", "r²SCAN": -0.28, "LAK": -0.25, "HSE06": -0.31}, {"member": "cell 7, site 99, In 12 (6 O)", "r²SCAN": 0.61, "LAK": 0.66, "HSE06": 0.62}, {"member": "cell 8, site 112, In 23 (6 O)", "LAK": 0.38, "HSE06": 0.36}, {"member": "cell 8, site 134, In 1 (5 O)", "note": "Its form leaves a lasting rearrangement of the film.", "r²SCAN": 0.01, "LAK": 0.03, "HSE06": 0.01}, {"member": "cell 8, site 176, In 6 (6 O)", "r²SCAN": 0.04, "LAK": 0.04, "HSE06": 0.04}, {"member": "cell 8, site 91, In 0 (5 O)", "r²SCAN": 0.17, "LAK": 0.14, "HSE06": 0.19}]}, {"quantity": "the In 3d shift of the nearest metal to an H on metal at charge −1, with the hole, in eV", "methods_and_checks": ["Plane-wave PAW DFT in VASP 6.6.1, with the potentials In_d, Ga_d_GW, Zn, O and H, at 450 eV, in a periodic amorphous cell of about 72 metal atoms, made self-consistent at the one k-point (¼, ¼, ¼). Each run begins with a rough one in PBEsol, which in a charged cell gives a BRMIX warning, as it starts from neutral atoms. Every run is a single point at a structure that r²SCAN relaxed in our DFT code, in a cell that a learned potential had quenched. A defect's structure is a minimum from a search about one site. It needn't be the lowest there, nor its charge the stable one. The cell has one defect for about 100 O, and a uniform background cancels any charge. Its O are matched to the perfect film's by the least movement, which also names any vacant site, and a distance from the defect is from the nearest of that site and its H. r²SCAN and LAK are meta-GGAs, and HSE06 is a screened hybrid. A shift is a core electron's binding energy, as XPS sees it, less its element's mean in the perfect cell. An initial-state shift has no hole, and is that of the depth of r²SCAN's 1s level, for the metals too. A shift with the hole comes from the cost in total energy of taking an electron from one atom's O 1s, In 3d, Ga 2p or Zn 2p shell and out of the cell, while the valence electrons relax, without spin, and the atoms and the other core electrons are held. That cost less the 1s level's depth is set against its mean over eight O, or two atoms of that metal, drawn at random from the perfect cell, and the difference is added to the initial-state shift. A defect's cell is aligned with the perfect one on the levels of the half of the atoms that lie furthest from the defect. The atoms described are any hydroxyl's O, the nearest metal to any H on metal and, where electrons are trapped, the nearby metal or pair of metals whose spheres gain most s electrons in r²SCAN. Beside an H, those must also match the metals that hold the electrons in our DFT code. If that leaves no O or no metal, the most changed one is added, which is that within 4 Å whose 1s level the defect moves most, up or down. In, Ga and Zn count as bonded to O within 2.65, 2.35 and 2.5 Å, and to H within 2.45, 2.2 and 2.25, and H to O within 1.3. An initial-state shift can have the wrong sign beside a defect: in our first 450 or so defects, r²SCAN's hole added 0.4 to 1.0 eV at a hydroxyl, and took 0.3 to 1.0 eV from a metal with trapped electrons, 0.2 ± 0.1 from a hydride's metal and 0.1 ± 0.2 from an O beside a vacancy. Beside a charged defect that was alone, with no free carriers, the shifts would be roughly 0.2 eV higher for each positive charge and lower for each negative one, which can be 100% of them, and that isn't added. The few drawn atoms leave the zero of the shifts with a hole unsure by about 0.04 eV, or 8% of a shift of 0.5 eV. In five defects' cells, a cutoff of 600 eV or four k-points moved r²SCAN's shifts by at most 0.01 eV, or 2% of their mean size. Between gases, such shifts were within about 5% of those of PySCF with all electrons, though each metal had only two or three gases. No larger cell was tried, and no second code has repeated a film. Against hydroxyls' measured O 1s shifts in eight crystalline hydroxides and oxyhydroxides, r²SCAN's were 14% (0.16 eV) off on average, mostly too small, which passes our bar of 25%. LAK's and HSE06's were 12% off. In amorphous InGaZnO₄, ZnGa₂O₄ and ZnAl₂O₄, seven separations of O 1s from a metal's line, less the same in that metal's own oxide, were 92% (0.23 eV) off in r²SCAN, which misses that bar, though the sources themselves scatter by 0.1 to 0.3 eV. The shifts of metal–metal bonds in GaSe and InSe had the right sign and were 33% too small, but are too few for a test. No shift at a vacancy or a hydride was checked."], "members": [{"member": "cell 1, site 102, In 6 (4 O and 1 H)", "note": "Its form leaves a lasting rearrangement of the film. Its form is of a sort that usually isn't the lowest at this charge.", "r²SCAN": -0.09, "LAK": -0.11, "HSE06": -0.12}, {"member": "cell 1, site 148, In 19 (4 O and 1 H)", "note": "Its form leaves a lasting rearrangement of the film. Its form is of a sort that usually isn't the lowest at this charge. Its form relaxes to another structure in HSE06.", "r²SCAN": 0.06, "LAK": 0.05, "HSE06": 0.04}, {"member": "cell 1, site 87, In 49 (4 O and 1 H)", "note": "Its form lies over another that a wider search found at its site. Its form is of a sort that usually isn't the lowest at this charge.", "r²SCAN": -0.18, "LAK": -0.22, "HSE06": -0.19}, {"member": "cell 1, site 98, In 24 (5 O and 1 H)", "note": "Its form is of a sort that usually isn't the lowest at this charge.", "r²SCAN": -0.56, "LAK": -0.61, "HSE06": -0.61}, {"note": "Its form leaves a lasting rearrangement of the film. Its form is of a sort that usually isn't the lowest at this charge.", "LAK": -0.54, "HSE06": -0.53}, {"member": "cell 2, site 144, In 13 (5 O and 1 H)", "note": "Its form leaves a lasting rearrangement of the film. Its form is of a sort that usually isn't the lowest at this charge.", "r²SCAN": -0.13, "LAK": -0.15, "HSE06": -0.14}, {"member": "cell 2, site 74, In 39 (5 O and 1 H)", "note": "Its form is of a sort that usually isn't the lowest at this charge.", "LAK": -0.37, "HSE06": -0.36}, {"member": "cell 3, site 103, In 5 (5 O and 1 H)", "note": "Its form is of a sort that usually isn't the lowest at this charge.", "r²SCAN": -0.22, "LAK": -0.24, "HSE06": -0.22}, {"member": "cell 3, site 130, In 9 (6 O and 1 H)", "note": "Its form is of a sort that usually isn't the lowest at this charge.", "r²SCAN": -0.26, "LAK": -0.27}, {"member": "cell 3, site 144, In 40 (5 O and 1 H)", "note": "Its form is of a sort that usually isn't the lowest at this charge.", "r²SCAN": -0.52, "LAK": -0.56, "HSE06": -0.54}, {"member": "cell 4, site 122, In 30 (4 O and 1 H)", "note": "Its form leaves a lasting rearrangement of the film. Its form is of a sort that usually isn't the lowest at this charge.", "r²SCAN": 0.12, "LAK": 0.1, "HSE06": 0.12}, {"member": "cell 4, site 145, In 41 (5 O and 1 H)", "note": "Its form is of a sort that usually isn't the lowest at this charge.", "r²SCAN": -0.45, "LAK": -0.48, "HSE06": -0.47}, {"member": "cell 4, site 170, In 42 (5 O and 1 H)", "note": "Its form is of a sort that usually isn't the lowest at this charge.", "r²SCAN": -0.52, "LAK": -0.55, "HSE06": -0.56}, {"member": "cell 5, site 78, In 2 (6 O and 1 H)", "note": "Its form is of a sort that usually isn't the lowest at this charge.", "r²SCAN": 0.0, "LAK": 0.01, "HSE06": -0.03}, {"member": "cell 5, site 89, In 23 (4 O and 1 H)", "note": "Its form is of a sort that usually isn't the lowest at this charge.", "r²SCAN": -0.06, "LAK": -0.1, "HSE06": -0.06}, {"member": "cell 6, site 129, In 52 (4 O and 1 H)", "note": "Its form is of a sort that usually isn't the lowest at this charge.", "r²SCAN": -0.18, "LAK": -0.19, "HSE06": -0.2}, {"member": "cell 6, site 151, from a later search, In 30 (5 O and 1 H)", "note": "Its form leaves a lasting rearrangement of the film. Its form is of a sort that usually isn't the lowest at this charge.", "r²SCAN": -0.1, "LAK": -0.1, "HSE06": -0.14}, {"member": "cell 6, site 169, In 7 (5 O and 1 H)", "note": "Its form is of a sort that usually isn't the lowest at this charge.", "r²SCAN": -0.01, "LAK": 0.0, "HSE06": -0.03}, {"member": "cell 6, site 172, In 13 (5 O and 1 H)", "note": "Its form is of a sort that usually isn't the lowest at this charge.", "r²SCAN": -0.41, "LAK": -0.44, "HSE06": -0.44}, {"member": "cell 7, site 156, In 19 (4 O and 1 H)", "note": "Its form is of a sort that usually isn't the lowest at this charge.", "r²SCAN": 0.18, "LAK": 0.21, "HSE06": 0.18}, {"member": "cell 7, site 162, In 48 (5 O and 1 H)", "note": "Its form is shallow in r²SCAN, and may ionise in a larger cell. Its form is of a sort that usually isn't the lowest at this charge.", "r²SCAN": -0.61, "LAK": -0.61, "HSE06": -0.68}, {"member": "cell 7, site 99, In 2 (4 O and 1 H)", "note": "Its form leaves a lasting rearrangement of the film. Its form is of a sort that usually isn't the lowest at this charge.", "r²SCAN": 0.04, "LAK": 0.05, "HSE06": 0.04}, {"member": "cell 8, site 112, In 7 (5 O and 1 H)", "note": "Its form is of a sort that usually isn't the lowest at this charge.", "r²SCAN": -0.1, "LAK": -0.1, "HSE06": -0.12}, {"member": "cell 8, site 134, In 52 (4 O and 1 H)", "note": "Its form is of a sort that usually isn't the lowest at this charge.", "r²SCAN": 0.22, "LAK": 0.22}, {"member": "cell 8, site 176, In 40 (4 O and 1 H)", "note": "Its form is of a sort that usually isn't the lowest at this charge.", "r²SCAN": -0.21, "LAK": -0.22}, {"member": "cell 8, site 91, In 34 (5 O and 1 H)", "note": "Its form is of a sort that usually isn't the lowest at this charge.", "r²SCAN": -0.63, "LAK": -0.67, "HSE06": -0.66}]}, {"quantity": "the O 1s shift of the most changed O within 4 Å at charge −1, with the hole, in eV", "methods_and_checks": ["Plane-wave PAW DFT in VASP 6.6.1, with the potentials In_d, Ga_d_GW, Zn, O and H, at 450 eV, in a periodic amorphous cell of about 72 metal atoms, made self-consistent at the one k-point (¼, ¼, ¼). Each run begins with a rough one in PBEsol, which in a charged cell gives a BRMIX warning, as it starts from neutral atoms. Every run is a single point at a structure that r²SCAN relaxed in our DFT code, in a cell that a learned potential had quenched. A defect's structure is a minimum from a search about one site. It needn't be the lowest there, nor its charge the stable one. The cell has one defect for about 100 O, and a uniform background cancels any charge. Its O are matched to the perfect film's by the least movement, which also names any vacant site, and a distance from the defect is from the nearest of that site and its H. r²SCAN and LAK are meta-GGAs, and HSE06 is a screened hybrid. A shift is a core electron's binding energy, as XPS sees it, less its element's mean in the perfect cell. An initial-state shift has no hole, and is that of the depth of r²SCAN's 1s level, for the metals too. A shift with the hole comes from the cost in total energy of taking an electron from one atom's O 1s, In 3d, Ga 2p or Zn 2p shell and out of the cell, while the valence electrons relax, without spin, and the atoms and the other core electrons are held. That cost less the 1s level's depth is set against its mean over eight O, or two atoms of that metal, drawn at random from the perfect cell, and the difference is added to the initial-state shift. A defect's cell is aligned with the perfect one on the levels of the half of the atoms that lie furthest from the defect. The atoms described are any hydroxyl's O, the nearest metal to any H on metal and, where electrons are trapped, the nearby metal or pair of metals whose spheres gain most s electrons in r²SCAN. Beside an H, those must also match the metals that hold the electrons in our DFT code. If that leaves no O or no metal, the most changed one is added, which is that within 4 Å whose 1s level the defect moves most, up or down. In, Ga and Zn count as bonded to O within 2.65, 2.35 and 2.5 Å, and to H within 2.45, 2.2 and 2.25, and H to O within 1.3. An initial-state shift can have the wrong sign beside a defect: in our first 450 or so defects, r²SCAN's hole added 0.4 to 1.0 eV at a hydroxyl, and took 0.3 to 1.0 eV from a metal with trapped electrons, 0.2 ± 0.1 from a hydride's metal and 0.1 ± 0.2 from an O beside a vacancy. Beside a charged defect that was alone, with no free carriers, the shifts would be roughly 0.2 eV higher for each positive charge and lower for each negative one, which can be 100% of them, and that isn't added. The few drawn atoms leave the zero of the shifts with a hole unsure by about 0.04 eV, or 8% of a shift of 0.5 eV. In five defects' cells, a cutoff of 600 eV or four k-points moved r²SCAN's shifts by at most 0.01 eV, or 2% of their mean size. Between gases, such shifts were within about 5% of those of PySCF with all electrons, though each metal had only two or three gases. No larger cell was tried, and no second code has repeated a film. Against hydroxyls' measured O 1s shifts in eight crystalline hydroxides and oxyhydroxides, r²SCAN's were 14% (0.16 eV) off on average, mostly too small, which passes our bar of 25%. LAK's and HSE06's were 12% off. In amorphous InGaZnO₄, ZnGa₂O₄ and ZnAl₂O₄, seven separations of O 1s from a metal's line, less the same in that metal's own oxide, were 92% (0.23 eV) off in r²SCAN, which misses that bar, though the sources themselves scatter by 0.1 to 0.3 eV. The shifts of metal–metal bonds in GaSe and InSe had the right sign and were 33% too small, but are too few for a test. No shift at a vacancy or a hydride was checked."], "members": [{"member": "cell 1, site 102, O 178 (In2Ga)", "note": "Its form leaves a lasting rearrangement of the film. Its form is of a sort that usually isn't the lowest at this charge.", "r²SCAN": -0.47, "LAK": -0.46, "HSE06": -0.52}, {"member": "cell 1, site 148, O 148 (InGa2)", "note": "Its form leaves a lasting rearrangement of the film. Its form is of a sort that usually isn't the lowest at this charge. Its form relaxes to another structure in HSE06.", "LAK": 0.32, "HSE06": 0.32}, {"member": "cell 1, site 87, O 86 (In2Ga)", "note": "Its form lies over another that a wider search found at its site. Its form is of a sort that usually isn't the lowest at this charge.", "r²SCAN": -0.55, "LAK": -0.57, "HSE06": -0.59}, {"member": "cell 1, site 87, from a later search, O 140 (In4)", "note": "Its form leaves a lasting rearrangement of the film. Its form is of a sort that usually isn't the lowest at this charge.", "r²SCAN": -0.57, "LAK": -0.61, "HSE06": -0.58}, {"member": "cell 1, site 98, O 179 (In3)", "note": "Its form is of a sort that usually isn't the lowest at this charge.", "r²SCAN": -0.75, "LAK": -0.77, "HSE06": -0.78}, {"note": "Its form leaves a lasting rearrangement of the film. Its form is of a sort that usually isn't the lowest at this charge.", "LAK": -0.18, "HSE06": -0.15}, {"member": "cell 2, site 144, O 75 (In2Ga)", "note": "Its form leaves a lasting rearrangement of the film. Its form is of a sort that usually isn't the lowest at this charge.", "r²SCAN": -0.06, "LAK": -0.07, "HSE06": -0.07}, {"member": "cell 2, site 74, O 111 (In3)", "note": "Its form is of a sort that usually isn't the lowest at this charge.", "r²SCAN": -0.64, "LAK": -0.71, "HSE06": -0.65}, {"member": "cell 2, site 76, O 171 (In3)", "note": "Its form leaves a lasting rearrangement of the film. Its form is of a sort that usually isn't the lowest at this charge.", "r²SCAN": -0.98, "HSE06": -1.0}, {"member": "cell 3, site 103, O 141 (In3Ga)", "note": "Its form is of a sort that usually isn't the lowest at this charge.", "r²SCAN": -0.13, "LAK": -0.15, "HSE06": -0.15}, {"member": "cell 3, site 130, O 160 (In4)", "note": "Its form is of a sort that usually isn't the lowest at this charge.", "r²SCAN": -0.65, "LAK": -0.68, "HSE06": -0.69}, {"member": "cell 3, site 142, O 94 (In2Ga)", "note": "Its form is of a sort that usually isn't the lowest at this charge.", "r²SCAN": -0.56, "LAK": -0.54, "HSE06": -0.61}, {"member": "cell 3, site 144, O 75 (In3Ga)", "note": "Its form is of a sort that usually isn't the lowest at this charge.", "r²SCAN": -0.02, "LAK": -0.03, "HSE06": -0.05}, {"member": "cell 4, site 122, O 122 (In2Ga)", "note": "Its form leaves a lasting rearrangement of the film. Its form is of a sort that usually isn't the lowest at this charge.", "r²SCAN": -0.02, "LAK": -0.05, "HSE06": -0.02}, {"member": "cell 4, site 145, O 177 (In4)", "note": "Its form is of a sort that usually isn't the lowest at this charge.", "r²SCAN": -0.56, "LAK": -0.58, "HSE06": -0.57}, {"member": "cell 4, site 170, O 166 (In4)", "note": "Its form is of a sort that usually isn't the lowest at this charge.", "r²SCAN": -0.86, "LAK": -0.85, "HSE06": -0.89}, {"member": "cell 4, site 89, O 161 (InGa2)", "note": "Its form leaves a lasting rearrangement of the film. Its form is of a sort that usually isn't the lowest at this charge.", "r²SCAN": 0.03, "LAK": 0.02, "HSE06": 0.03}, {"member": "cell 5, site 174, O 94 (In3)", "note": "Its form is of a sort that usually isn't the lowest at this charge.", "r²SCAN": -0.48, "LAK": -0.52}, {"member": "cell 5, site 76, O 174 (In2Ga2)", "note": "Its form lies over another that a wider search found at its site. Its form is of a sort that usually isn't the lowest at this charge.", "r²SCAN": -0.08, "LAK": -0.11, "HSE06": -0.11}, {"member": "cell 5, site 78, O 150 (In3)", "note": "Its form is of a sort that usually isn't the lowest at this charge.", "LAK": -0.17}, {"member": "cell 5, site 89, O 79 (In3Ga)", "note": "Its form is of a sort that usually isn't the lowest at this charge.", "r²SCAN": -0.44, "LAK": -0.46, "HSE06": -0.47}, {"member": "cell 6, site 129, O 106 (In3)", "note": "Its form is of a sort that usually isn't the lowest at this charge.", "r²SCAN": -0.22, "LAK": -0.21, "HSE06": -0.24}, {"member": "cell 6, site 151, O 132 (In2Ga)", "note": "Its form lies over another that a wider search found at its site. Its form is of a sort that usually isn't the lowest at this charge.", "r²SCAN": -0.58, "LAK": -0.6, "HSE06": -0.62}, {"member": "cell 6, site 151, from a later search, O 151 (In2Ga)", "note": "Its form leaves a lasting rearrangement of the film. Its form is of a sort that usually isn't the lowest at this charge.", "r²SCAN": 0.18, "HSE06": 0.17}, {"member": "cell 6, site 169, O 161 (In4)", "note": "Its form is of a sort that usually isn't the lowest at this charge.", "LAK": -0.36}, {"member": "cell 6, site 172, O 111 (In3)", "note": "Its form is of a sort that usually isn't the lowest at this charge.", "r²SCAN": -0.76, "LAK": -0.79, "HSE06": -0.78}, {"member": "cell 7, site 149, O 128 (In3)", "note": "Its form leaves a lasting rearrangement of the film. Its form is of a sort that usually isn't the lowest at this charge.", "r²SCAN": -1.0, "LAK": -1.02, "HSE06": -1.01}, {"member": "cell 7, site 156, O 133 (In3)", "note": "Its form is of a sort that usually isn't the lowest at this charge.", "r²SCAN": -0.13, "LAK": -0.13, "HSE06": -0.14}, {"member": "cell 7, site 162, O 139 (In4)", "note": "Its form is shallow in r²SCAN, and may ionise in a larger cell. Its form is of a sort that usually isn't the lowest at this charge.", "r²SCAN": -1.0, "LAK": -1.06, "HSE06": -1.04}, {"member": "cell 7, site 99, O 101 (In2Ga2)", "note": "Its form leaves a lasting rearrangement of the film. Its form is of a sort that usually isn't the lowest at this charge.", "r²SCAN": 0.22, "LAK": 0.21, "HSE06": 0.21}, {"member": "cell 8, site 112, O 166 (InGa2)", "note": "Its form is of a sort that usually isn't the lowest at this charge.", "r²SCAN": 0.25, "LAK": 0.26, "HSE06": 0.24}, {"member": "cell 8, site 134, O 144 (In2Ga)", "note": "Its form is of a sort that usually isn't the lowest at this charge.", "r²SCAN": 0.05, "LAK": 0.07, "HSE06": 0.04}, {"member": "cell 8, site 176, O 164 (In3)", "note": "Its form is of a sort that usually isn't the lowest at this charge.", "r²SCAN": -0.92, "LAK": -0.94, "HSE06": -0.94}, {"member": "cell 8, site 91, O 143 (In4)", "note": "Its form is of a sort that usually isn't the lowest at this charge.", "r²SCAN": -0.68, "LAK": -0.7, "HSE06": -0.7}]}, {"quantity": "the O 1s shift of a hydroxyl's O at charge +1, with the hole, in eV", "methods_and_checks": ["Plane-wave PAW DFT in VASP 6.6.1, with the potentials In_d, Ga_d_GW, Zn, O and H, at 450 eV, in a periodic amorphous cell of about 72 metal atoms, made self-consistent at the one k-point (¼, ¼, ¼). Each run begins with a rough one in PBEsol, which in a charged cell gives a BRMIX warning, as it starts from neutral atoms. Every run is a single point at a structure that r²SCAN relaxed in our DFT code, in a cell that a learned potential had quenched. A defect's structure is a minimum from a search about one site. It needn't be the lowest there, nor its charge the stable one. The cell has one defect for about 100 O, and a uniform background cancels any charge. Its O are matched to the perfect film's by the least movement, which also names any vacant site, and a distance from the defect is from the nearest of that site and its H. r²SCAN and LAK are meta-GGAs, and HSE06 is a screened hybrid. A shift is a core electron's binding energy, as XPS sees it, less its element's mean in the perfect cell. An initial-state shift has no hole, and is that of the depth of r²SCAN's 1s level, for the metals too. A shift with the hole comes from the cost in total energy of taking an electron from one atom's O 1s, In 3d, Ga 2p or Zn 2p shell and out of the cell, while the valence electrons relax, without spin, and the atoms and the other core electrons are held. That cost less the 1s level's depth is set against its mean over eight O, or two atoms of that metal, drawn at random from the perfect cell, and the difference is added to the initial-state shift. A defect's cell is aligned with the perfect one on the levels of the half of the atoms that lie furthest from the defect. The atoms described are any hydroxyl's O, the nearest metal to any H on metal and, where electrons are trapped, the nearby metal or pair of metals whose spheres gain most s electrons in r²SCAN. Beside an H, those must also match the metals that hold the electrons in our DFT code. If that leaves no O or no metal, the most changed one is added, which is that within 4 Å whose 1s level the defect moves most, up or down. In, Ga and Zn count as bonded to O within 2.65, 2.35 and 2.5 Å, and to H within 2.45, 2.2 and 2.25, and H to O within 1.3. An initial-state shift can have the wrong sign beside a defect: in our first 450 or so defects, r²SCAN's hole added 0.4 to 1.0 eV at a hydroxyl, and took 0.3 to 1.0 eV from a metal with trapped electrons, 0.2 ± 0.1 from a hydride's metal and 0.1 ± 0.2 from an O beside a vacancy. Beside a charged defect that was alone, with no free carriers, the shifts would be roughly 0.2 eV higher for each positive charge and lower for each negative one, which can be 100% of them, and that isn't added. The few drawn atoms leave the zero of the shifts with a hole unsure by about 0.04 eV, or 8% of a shift of 0.5 eV. In five defects' cells, a cutoff of 600 eV or four k-points moved r²SCAN's shifts by at most 0.01 eV, or 2% of their mean size. Between gases, such shifts were within about 5% of those of PySCF with all electrons, though each metal had only two or three gases. No larger cell was tried, and no second code has repeated a film. Against hydroxyls' measured O 1s shifts in eight crystalline hydroxides and oxyhydroxides, r²SCAN's were 14% (0.16 eV) off on average, mostly too small, which passes our bar of 25%. LAK's and HSE06's were 12% off. In amorphous InGaZnO₄, ZnGa₂O₄ and ZnAl₂O₄, seven separations of O 1s from a metal's line, less the same in that metal's own oxide, were 92% (0.23 eV) off in r²SCAN, which misses that bar, though the sources themselves scatter by 0.1 to 0.3 eV. The shifts of metal–metal bonds in GaSe and InSe had the right sign and were 33% too small, but are too few for a test. No shift at a vacancy or a hydride was checked."], "members": [{"member": "cell 1, site 102, O 178 (In2Ga)", "r²SCAN": 2.2, "LAK": 2.36, "HSE06": 2.22}, {"member": "cell 1, site 148, O 142 (Ga2)", "HSE06": 1.51}, {"member": "cell 1, site 87, O 85 (In3)", "r²SCAN": 1.74, "LAK": 1.88, "HSE06": 1.74}, {"member": "cell 1, site 98, O 171 (In3)", "note": "Its form leaves a lasting rearrangement of the film. Its form lies over another that a wider search found at its site.", "r²SCAN": 1.45, "LAK": 1.59, "HSE06": 1.44}, {"note": "Its form leaves a lasting rearrangement of the film.", "r²SCAN": 1.02, "LAK": 1.13}, {"member": "cell 2, site 144, O 133 (In3)", "note": "Its form leaves a lasting rearrangement of the film.", "r²SCAN": 1.16, "LAK": 1.29, "HSE06": 1.17}, {"member": "cell 2, site 74, O 102 (In2Ga)", "note": "Its form leaves a lasting rearrangement of the film.", "LAK": 1.67, "HSE06": 1.57}, {"member": "cell 2, site 76, O 106 (In2Ga)", "note": "Its form relaxes to another structure in HSE06.", "r²SCAN": 1.33, "LAK": 1.39, "HSE06": 1.34}, {"member": "cell 3, site 103, O 105 (In2Ga)", "r²SCAN": 1.39, "LAK": 1.49, "HSE06": 1.38}, {"member": "cell 3, site 130, O 150 (InGa)", "r²SCAN": 2.11, "LAK": 2.26, "HSE06": 2.12}, {"member": "cell 3, site 142, O 110 (In3)", "r²SCAN": 1.64, "LAK": 1.75, "HSE06": 1.64}, {"member": "cell 3, site 144, O 163 (In3)", "note": "Its form leaves a lasting rearrangement of the film.", "r²SCAN": 1.72, "LAK": 1.85, "HSE06": 1.75}, {"member": "cell 4, site 122, O 169 (In3)", "note": "Its form leaves a lasting rearrangement of the film.", "LAK": 1.66}, {"member": "cell 4, site 145, O 101 (In2)", "note": "Its form leaves a lasting rearrangement of the film.", "r²SCAN": 1.62, "LAK": 1.76, "HSE06": 1.65}, {"member": "cell 4, site 170, O 170 (In3)", "note": "Its form lies over another that a wider search found at its site.", "r²SCAN": 1.74, "LAK": 1.88, "HSE06": 1.77}, {"member": "cell 4, site 170, from a later search, O 128 (In3)", "note": "Its form leaves a lasting rearrangement of the film.", "r²SCAN": 1.33, "LAK": 1.48, "HSE06": 1.32}, {"member": "cell 4, site 89, O 125 (In3)", "note": "Its form lies over another that a wider search found at its site.", "LAK": 1.69}, {"member": "cell 5, site 174, O 129 (In2Ga)", "r²SCAN": 2.82, "LAK": 2.96, "HSE06": 2.85}, {"member": "cell 5, site 76, O 177 (In2Ga)", "r²SCAN": 1.81, "LAK": 1.94, "HSE06": 1.83}, {"member": "cell 5, site 78, O 77 (InGa2)", "r²SCAN": 1.69, "LAK": 1.8}, {"member": "cell 5, site 89, O 154 (In3)", "r²SCAN": 1.17, "LAK": 1.28, "HSE06": 1.17}, {"member": "cell 6, site 129, O 112 (In3)", "r²SCAN": 1.31, "LAK": 1.47, "HSE06": 1.29}, {"member": "cell 6, site 151, O 84 (InGa)", "r²SCAN": 1.46, "LAK": 1.59, "HSE06": 1.45}, {"member": "cell 6, site 169, O 169 (In3)", "r²SCAN": 1.35, "LAK": 1.51, "HSE06": 1.33}, {"member": "cell 6, site 172, O 164 (In2Ga)", "r²SCAN": 1.14, "LAK": 1.28, "HSE06": 1.1}, {"member": "cell 7, site 149, O 85 (In2Ga)", "r²SCAN": 1.99, "LAK": 2.12, "HSE06": 2.02}, {"member": "cell 7, site 156, O 154 (In3)", "note": "Its form leaves a lasting rearrangement of the film.", "r²SCAN": 0.94, "LAK": 1.07, "HSE06": 0.94}, {"member": "cell 7, site 162, O 165 (InGa)", "note": "Its form leaves a lasting rearrangement of the film.", "r²SCAN": 1.36, "LAK": 1.51, "HSE06": 1.35}, {"member": "cell 7, site 99, O 99 (In3)", "r²SCAN": 2.06, "LAK": 2.18, "HSE06": 2.1}, {"member": "cell 8, site 112, O 110 (In3)", "r²SCAN": 1.74, "LAK": 1.9, "HSE06": 1.77}, {"member": "cell 8, site 134, O 75 (In2)", "note": "Its form leaves a lasting rearrangement of the film.", "r²SCAN": 1.32, "LAK": 1.48, "HSE06": 1.31}, {"member": "cell 8, site 176, O 176 (In3)", "LAK": 1.72, "HSE06": 1.53}, {"member": "cell 8, site 91, O 135 (In2Ga)", "r²SCAN": 1.21, "LAK": 1.33, "HSE06": 1.2}]}, {"quantity": "the O 1s shift of a hydroxyl's O at charge −1 (with two electrons trapped on metals), with the hole, in eV", "methods_and_checks": ["Plane-wave PAW DFT in VASP 6.6.1, with the potentials In_d, Ga_d_GW, Zn, O and H, at 450 eV, in a periodic amorphous cell of about 72 metal atoms, made self-consistent at the one k-point (¼, ¼, ¼). Each run begins with a rough one in PBEsol, which in a charged cell gives a BRMIX warning, as it starts from neutral atoms. Every run is a single point at a structure that r²SCAN relaxed in our DFT code, in a cell that a learned potential had quenched. A defect's structure is a minimum from a search about one site. It needn't be the lowest there, nor its charge the stable one. The cell has one defect for about 100 O, and a uniform background cancels any charge. Its O are matched to the perfect film's by the least movement, which also names any vacant site, and a distance from the defect is from the nearest of that site and its H. r²SCAN and LAK are meta-GGAs, and HSE06 is a screened hybrid. A shift is a core electron's binding energy, as XPS sees it, less its element's mean in the perfect cell. An initial-state shift has no hole, and is that of the depth of r²SCAN's 1s level, for the metals too. A shift with the hole comes from the cost in total energy of taking an electron from one atom's O 1s, In 3d, Ga 2p or Zn 2p shell and out of the cell, while the valence electrons relax, without spin, and the atoms and the other core electrons are held. That cost less the 1s level's depth is set against its mean over eight O, or two atoms of that metal, drawn at random from the perfect cell, and the difference is added to the initial-state shift. A defect's cell is aligned with the perfect one on the levels of the half of the atoms that lie furthest from the defect. The atoms described are any hydroxyl's O, the nearest metal to any H on metal and, where electrons are trapped, the nearby metal or pair of metals whose spheres gain most s electrons in r²SCAN. Beside an H, those must also match the metals that hold the electrons in our DFT code. If that leaves no O or no metal, the most changed one is added, which is that within 4 Å whose 1s level the defect moves most, up or down. In, Ga and Zn count as bonded to O within 2.65, 2.35 and 2.5 Å, and to H within 2.45, 2.2 and 2.25, and H to O within 1.3. An initial-state shift can have the wrong sign beside a defect: in our first 450 or so defects, r²SCAN's hole added 0.4 to 1.0 eV at a hydroxyl, and took 0.3 to 1.0 eV from a metal with trapped electrons, 0.2 ± 0.1 from a hydride's metal and 0.1 ± 0.2 from an O beside a vacancy. Beside a charged defect that was alone, with no free carriers, the shifts would be roughly 0.2 eV higher for each positive charge and lower for each negative one, which can be 100% of them, and that isn't added. The few drawn atoms leave the zero of the shifts with a hole unsure by about 0.04 eV, or 8% of a shift of 0.5 eV. In five defects' cells, a cutoff of 600 eV or four k-points moved r²SCAN's shifts by at most 0.01 eV, or 2% of their mean size. Between gases, such shifts were within about 5% of those of PySCF with all electrons, though each metal had only two or three gases. No larger cell was tried, and no second code has repeated a film. Against hydroxyls' measured O 1s shifts in eight crystalline hydroxides and oxyhydroxides, r²SCAN's were 14% (0.16 eV) off on average, mostly too small, which passes our bar of 25%. LAK's and HSE06's were 12% off. In amorphous InGaZnO₄, ZnGa₂O₄ and ZnAl₂O₄, seven separations of O 1s from a metal's line, less the same in that metal's own oxide, were 92% (0.23 eV) off in r²SCAN, which misses that bar, though the sources themselves scatter by 0.1 to 0.3 eV. The shifts of metal–metal bonds in GaSe and InSe had the right sign and were 33% too small, but are too few for a test. No shift at a vacancy or a hydride was checked."], "members": [{"member": "cell 1, site 102, O 73 (In3)", "note": "Its form is shallow in r²SCAN, and may ionise in a larger cell. Its form is of a sort that in HSE06 is almost never as stable as charge +1, except in Ga-rich films with no In.", "r²SCAN": 1.71, "LAK": 1.86, "HSE06": 1.7}, {"member": "cell 1, site 148, O 95 (In2Ga)", "note": "Its form is shallow in r²SCAN, and may ionise in a larger cell. Its form leaves a lasting rearrangement of the film. Its form is of a sort that in HSE06 is almost never as stable as charge +1, except in Ga-rich films with no In.", "r²SCAN": 1.19, "LAK": 1.31, "HSE06": 1.12}, {"member": "cell 1, site 87, O 86 (InGa)", "note": "Its form is of a sort that in HSE06 is almost never as stable as charge +1, except in Ga-rich films with no In."}, {"member": "cell 1, site 98, O 179 (In2)", "note": "Its form is shallow in r²SCAN, and may ionise in a larger cell. Its form is of a sort that in HSE06 is almost never as stable as charge +1, except in Ga-rich films with no In.", "r²SCAN": 0.94, "HSE06": 0.88}, {"note": "Its form is shallow in r²SCAN, and may ionise in a larger cell. Its form leaves a lasting rearrangement of the film. Its form is of a sort that in HSE06 is almost never as stable as charge +1, except in Ga-rich films with no In.", "r²SCAN": 0.56, "LAK": 0.66, "HSE06": 0.53}, {"member": "cell 2, site 144, O 93 (InGa2)", "note": "Its form is shallow in r²SCAN, and may ionise in a larger cell. Its form leaves a lasting rearrangement of the film. Its form is of a sort that in HSE06 is almost never as stable as charge +1, except in Ga-rich films with no In.", "r²SCAN": 2.0, "LAK": 2.09, "HSE06": 1.98}, {"member": "cell 2, site 74, O 111 (In2)", "note": "Its form is shallow in r²SCAN, and may ionise in a larger cell. Its form leaves a lasting rearrangement of the film. Its form is of a sort that in HSE06 is almost never as stable as charge +1, except in Ga-rich films with no In. Its form relaxes to another structure in HSE06.", "r²SCAN": 0.38, "LAK": 0.45, "HSE06": 0.35}, {"member": "cell 2, site 76, O 145 (In2)", "note": "Its form leaves a lasting rearrangement of the film. Its form is of a sort that in HSE06 is almost never as stable as charge +1, except in Ga-rich films with no In.", "r²SCAN": 1.32, "LAK": 1.44, "HSE06": 1.32}, {"member": "cell 3, site 103, O 128 (In2)", "note": "Its form is shallow in r²SCAN, and may ionise in a larger cell. Its form is of a sort that in HSE06 is almost never as stable as charge +1, except in Ga-rich films with no In.", "r²SCAN": 0.57, "LAK": 0.67, "HSE06": 0.46}, {"member": "cell 3, site 142, O 168 (In2)", "note": "Its form is shallow in r²SCAN, and may ionise in a larger cell. Its form is of a sort that in HSE06 is almost never as stable as charge +1, except in Ga-rich films with no In.", "r²SCAN": 1.13, "LAK": 1.22, "HSE06": 1.05}, {"member": "cell 3, site 144, O 112 (In3)", "note": "Its form is shallow in r²SCAN, and may ionise in a larger cell. Its form is of a sort that in HSE06 is almost never as stable as charge +1, except in Ga-rich films with no In.", "r²SCAN": 0.81, "LAK": 0.9, "HSE06": 0.78}, {"member": "cell 4, site 122, O 127 (In2Ga)", "note": "Its form is shallow in r²SCAN, and may ionise in a larger cell. Its form is of a sort that in HSE06 is almost never as stable as charge +1, except in Ga-rich films with no In.", "r²SCAN": 0.81, "LAK": 0.9, "HSE06": 0.78}, {"member": "cell 4, site 145, O 145 (In3)", "note": "Its form is shallow in r²SCAN, and may ionise in a larger cell. Its form leaves a lasting rearrangement of the film. Its form is of a sort that in HSE06 is almost never as stable as charge +1, except in Ga-rich films with no In.", "r²SCAN": 1.19, "LAK": 1.29, "HSE06": 1.19}, {"member": "cell 4, site 170, O 160 (In3)", "note": "Its form is shallow in r²SCAN, and may ionise in a larger cell. Its form is of a sort that in HSE06 is almost never as stable as charge +1, except in Ga-rich films with no In.", "r²SCAN": 0.86, "LAK": 0.94, "HSE06": 0.8}, {"member": "cell 4, site 89, O 173 (In3)", "note": "Its form is of a sort that in HSE06 is almost never as stable as charge +1, except in Ga-rich films with no In.", "r²SCAN": 0.76, "LAK": 0.82, "HSE06": 0.77}, {"member": "cell 5, site 174, O 105 (InGa)", "note": "Its form leaves a lasting rearrangement of the film. Its form is of a sort that in HSE06 is almost never as stable as charge +1, except in Ga-rich films with no In.", "r²SCAN": 0.31, "LAK": 0.4, "HSE06": 0.27}, {"member": "cell 5, site 76, O 124 (In2Ga)", "note": "Its form is shallow in r²SCAN, and may ionise in a larger cell. Its form is of a sort that in HSE06 is almost never as stable as charge +1, except in Ga-rich films with no In.", "r²SCAN": 1.02, "LAK": 1.11, "HSE06": 0.99}, {"member": "cell 5, site 78, O 111 (In2)", "note": "Its form is shallow in r²SCAN, and may ionise in a larger cell. Its form is of a sort that in HSE06 is almost never as stable as charge +1, except in Ga-rich films with no In.", "r²SCAN": 1.28, "LAK": 1.41, "HSE06": 1.26}, {"member": "cell 5, site 89, O 123 (In3)", "note": "Its form is shallow in r²SCAN, and may ionise in a larger cell. Its form leaves a lasting rearrangement of the film. Its form is of a sort that in HSE06 is almost never as stable as charge +1, except in Ga-rich films with no In.", "LAK": 1.7, "HSE06": 1.57}, {"member": "cell 6, site 129, O 112 (In3)", "note": "Its form is of a sort that in HSE06 is almost never as stable as charge +1, except in Ga-rich films with no In.", "r²SCAN": 0.65, "LAK": 0.73, "HSE06": 0.62}, {"member": "cell 6, site 151, O 84 (InGa)", "note": "Its form is shallow in r²SCAN, and may ionise in a larger cell. Its form lies over another that a wider search found at its site. Its form is of a sort that in HSE06 is almost never as stable as charge +1, except in Ga-rich films with no In.", "r²SCAN": 0.39, "LAK": 0.45, "HSE06": 0.32}, {"member": "cell 6, site 169, O 161 (In2)", "note": "Its form is of a sort that in HSE06 is almost never as stable as charge +1, except in Ga-rich films with no In.", "r²SCAN": 0.57, "LAK": 0.67, "HSE06": 0.55}, {"member": "cell 6, site 172, O 105 (In2Ga)", "note": "Its form leaves a lasting rearrangement of the film. Its form is of a sort that in HSE06 is almost never as stable as charge +1, except in Ga-rich films with no In.", "r²SCAN": 1.48, "LAK": 1.62, "HSE06": 1.44}, {"member": "cell 7, site 149, O 149 (In2Ga)", "note": "Its form is shallow in r²SCAN, and may ionise in a larger cell. Its form leaves a lasting rearrangement of the film. Its form is of a sort that in HSE06 is almost never as stable as charge +1, except in Ga-rich films with no In. Its form relaxes to another structure in HSE06.", "r²SCAN": 1.91, "LAK": 2.01, "HSE06": 1.9}, {"member": "cell 7, site 156, O 154 (In3)", "note": "Its form leaves a lasting rearrangement of the film. Its form is of a sort that in HSE06 is almost never as stable as charge +1, except in Ga-rich films with no In.", "r²SCAN": 0.5, "LAK": 0.61, "HSE06": 0.49}, {"member": "cell 7, site 162, O 83 (In2)", "note": "Its form is shallow in r²SCAN, and may ionise in a larger cell. Its form leaves a lasting rearrangement of the film. Its form lies over another that a wider search found at its site. Its form is of a sort that in HSE06 is almost never as stable as charge +1, except in Ga-rich films with no In.", "r²SCAN": 1.39, "LAK": 1.52, "HSE06": 1.39}, {"member": "cell 7, site 99, O 164 (In2)", "note": "Its form is of a sort that in HSE06 is almost never as stable as charge +1, except in Ga-rich films with no In.", "r²SCAN": 0.74, "LAK": 0.84, "HSE06": 0.7}, {"member": "cell 8, site 112, O 149 (InGa)", "note": "Its form leaves a lasting rearrangement of the film. Its form is of a sort that in HSE06 is almost never as stable as charge +1, except in Ga-rich films with no In.", "r²SCAN": 0.61, "LAK": 0.71, "HSE06": 0.59}, {"member": "cell 8, site 134, O 111 (In2)", "note": "Its form leaves a lasting rearrangement of the film. Its form lies over another that a wider search found at its site. Its form is of a sort that in HSE06 is almost never as stable as charge +1, except in Ga-rich films with no In.", "r²SCAN": 1.09, "LAK": 1.21, "HSE06": 1.07}, {"member": "cell 8, site 134, from a search of the whole cell, O 75 (In2)", "note": "Its form is shallow in r²SCAN, and may ionise in a larger cell. Its form leaves a lasting rearrangement of the film. Its form is of a sort that in HSE06 is almost never as stable as charge +1, except in Ga-rich films with no In.", "r²SCAN": 0.89, "LAK": 1.04, "HSE06": 0.89}, {"member": "cell 8, site 176, O 99 (In2)", "note": "Its form leaves a lasting rearrangement of the film. Its form lies over another that a wider search found at its site. Its form is of a sort that in HSE06 is almost never as stable as charge +1, except in Ga-rich films with no In.", "r²SCAN": 1.06, "LAK": 1.22, "HSE06": 1.05}, {"member": "cell 8, site 91, O 145 (In3)", "note": "Its form is shallow in r²SCAN, and may ionise in a larger cell. Its form is of a sort that in HSE06 is almost never as stable as charge +1, except in Ga-rich films with no In.", "r²SCAN": 0.75, "LAK": 0.81, "HSE06": 0.69}]}, {"quantity": "the Ga 2p shift of the most changed metal within 4 Å at charge +1, with the hole, in eV", "methods_and_checks": ["Plane-wave PAW DFT in VASP 6.6.1, with the potentials In_d, Ga_d_GW, Zn, O and H, at 450 eV, in a periodic amorphous cell of about 72 metal atoms, made self-consistent at the one k-point (¼, ¼, ¼). Each run begins with a rough one in PBEsol, which in a charged cell gives a BRMIX warning, as it starts from neutral atoms. Every run is a single point at a structure that r²SCAN relaxed in our DFT code, in a cell that a learned potential had quenched. A defect's structure is a minimum from a search about one site. It needn't be the lowest there, nor its charge the stable one. The cell has one defect for about 100 O, and a uniform background cancels any charge. Its O are matched to the perfect film's by the least movement, which also names any vacant site, and a distance from the defect is from the nearest of that site and its H. r²SCAN and LAK are meta-GGAs, and HSE06 is a screened hybrid. A shift is a core electron's binding energy, as XPS sees it, less its element's mean in the perfect cell. An initial-state shift has no hole, and is that of the depth of r²SCAN's 1s level, for the metals too. A shift with the hole comes from the cost in total energy of taking an electron from one atom's O 1s, In 3d, Ga 2p or Zn 2p shell and out of the cell, while the valence electrons relax, without spin, and the atoms and the other core electrons are held. That cost less the 1s level's depth is set against its mean over eight O, or two atoms of that metal, drawn at random from the perfect cell, and the difference is added to the initial-state shift. A defect's cell is aligned with the perfect one on the levels of the half of the atoms that lie furthest from the defect. The atoms described are any hydroxyl's O, the nearest metal to any H on metal and, where electrons are trapped, the nearby metal or pair of metals whose spheres gain most s electrons in r²SCAN. Beside an H, those must also match the metals that hold the electrons in our DFT code. If that leaves no O or no metal, the most changed one is added, which is that within 4 Å whose 1s level the defect moves most, up or down. In, Ga and Zn count as bonded to O within 2.65, 2.35 and 2.5 Å, and to H within 2.45, 2.2 and 2.25, and H to O within 1.3. An initial-state shift can have the wrong sign beside a defect: in our first 450 or so defects, r²SCAN's hole added 0.4 to 1.0 eV at a hydroxyl, and took 0.3 to 1.0 eV from a metal with trapped electrons, 0.2 ± 0.1 from a hydride's metal and 0.1 ± 0.2 from an O beside a vacancy. Beside a charged defect that was alone, with no free carriers, the shifts would be roughly 0.2 eV higher for each positive charge and lower for each negative one, which can be 100% of them, and that isn't added. The few drawn atoms leave the zero of the shifts with a hole unsure by about 0.04 eV, or 8% of a shift of 0.5 eV. In five defects' cells, a cutoff of 600 eV or four k-points moved r²SCAN's shifts by at most 0.01 eV, or 2% of their mean size. Between gases, such shifts were within about 5% of those of PySCF with all electrons, though each metal had only two or three gases. No larger cell was tried, and no second code has repeated a film. Against hydroxyls' measured O 1s shifts in eight crystalline hydroxides and oxyhydroxides, r²SCAN's were 14% (0.16 eV) off on average, mostly too small, which passes our bar of 25%. LAK's and HSE06's were 12% off. In amorphous InGaZnO₄, ZnGa₂O₄ and ZnAl₂O₄, seven separations of O 1s from a metal's line, less the same in that metal's own oxide, were 92% (0.23 eV) off in r²SCAN, which misses that bar, though the sources themselves scatter by 0.1 to 0.3 eV. The shifts of metal–metal bonds in GaSe and InSe had the right sign and were 33% too small, but are too few for a test. No shift at a vacancy or a hydride was checked."], "members": [{"member": "cell 1, site 148, Ga 63 (5 O)", "r²SCAN": -0.01, "LAK": 0.0, "HSE06": 0.01}, {"member": "cell 2, site 74, Ga 61 (4 O)", "note": "Its form leaves a lasting rearrangement of the film.", "r²SCAN": 0.18, "LAK": 0.2, "HSE06": 0.19}, {"member": "cell 2, site 76, Ga 64 (5 O)", "note": "Its form relaxes to another structure in HSE06.", "r²SCAN": 0.4, "LAK": 0.46, "HSE06": 0.44}, {"member": "cell 3, site 130, Ga 62 (4 O)", "r²SCAN": 0.22, "LAK": 0.22}, {"member": "cell 5, site 174, Ga 61 (4 O)", "r²SCAN": 0.72, "LAK": 0.71, "HSE06": 0.75}, {"member": "cell 5, site 78, Ga 64 (5 O)", "r²SCAN": 0.12, "LAK": 0.14, "HSE06": 0.13}, {"member": "cell 6, site 151, Ga 58 (6 O)", "r²SCAN": 0.07, "LAK": 0.15, "HSE06": 0.07}, {"member": "cell 7, site 162, Ga 64 (4 O)", "note": "Its form leaves a lasting rearrangement of the film.", "r²SCAN": 0.09, "LAK": 0.09, "HSE06": 0.09}]}, {"quantity": "the Ga 2p shift of a metal with a share of the trapped electrons at charge −1 (with two electrons trapped on metals), with the hole, in eV", "methods_and_checks": ["Plane-wave PAW DFT in VASP 6.6.1, with the potentials In_d, Ga_d_GW, Zn, O and H, at 450 eV, in a periodic amorphous cell of about 72 metal atoms, made self-consistent at the one k-point (¼, ¼, ¼). Each run begins with a rough one in PBEsol, which in a charged cell gives a BRMIX warning, as it starts from neutral atoms. Every run is a single point at a structure that r²SCAN relaxed in our DFT code, in a cell that a learned potential had quenched. A defect's structure is a minimum from a search about one site. It needn't be the lowest there, nor its charge the stable one. The cell has one defect for about 100 O, and a uniform background cancels any charge. Its O are matched to the perfect film's by the least movement, which also names any vacant site, and a distance from the defect is from the nearest of that site and its H. r²SCAN and LAK are meta-GGAs, and HSE06 is a screened hybrid. A shift is a core electron's binding energy, as XPS sees it, less its element's mean in the perfect cell. An initial-state shift has no hole, and is that of the depth of r²SCAN's 1s level, for the metals too. A shift with the hole comes from the cost in total energy of taking an electron from one atom's O 1s, In 3d, Ga 2p or Zn 2p shell and out of the cell, while the valence electrons relax, without spin, and the atoms and the other core electrons are held. That cost less the 1s level's depth is set against its mean over eight O, or two atoms of that metal, drawn at random from the perfect cell, and the difference is added to the initial-state shift. A defect's cell is aligned with the perfect one on the levels of the half of the atoms that lie furthest from the defect. The atoms described are any hydroxyl's O, the nearest metal to any H on metal and, where electrons are trapped, the nearby metal or pair of metals whose spheres gain most s electrons in r²SCAN. Beside an H, those must also match the metals that hold the electrons in our DFT code. If that leaves no O or no metal, the most changed one is added, which is that within 4 Å whose 1s level the defect moves most, up or down. In, Ga and Zn count as bonded to O within 2.65, 2.35 and 2.5 Å, and to H within 2.45, 2.2 and 2.25, and H to O within 1.3. An initial-state shift can have the wrong sign beside a defect: in our first 450 or so defects, r²SCAN's hole added 0.4 to 1.0 eV at a hydroxyl, and took 0.3 to 1.0 eV from a metal with trapped electrons, 0.2 ± 0.1 from a hydride's metal and 0.1 ± 0.2 from an O beside a vacancy. Beside a charged defect that was alone, with no free carriers, the shifts would be roughly 0.2 eV higher for each positive charge and lower for each negative one, which can be 100% of them, and that isn't added. The few drawn atoms leave the zero of the shifts with a hole unsure by about 0.04 eV, or 8% of a shift of 0.5 eV. In five defects' cells, a cutoff of 600 eV or four k-points moved r²SCAN's shifts by at most 0.01 eV, or 2% of their mean size. Between gases, such shifts were within about 5% of those of PySCF with all electrons, though each metal had only two or three gases. No larger cell was tried, and no second code has repeated a film. Against hydroxyls' measured O 1s shifts in eight crystalline hydroxides and oxyhydroxides, r²SCAN's were 14% (0.16 eV) off on average, mostly too small, which passes our bar of 25%. LAK's and HSE06's were 12% off. In amorphous InGaZnO₄, ZnGa₂O₄ and ZnAl₂O₄, seven separations of O 1s from a metal's line, less the same in that metal's own oxide, were 92% (0.23 eV) off in r²SCAN, which misses that bar, though the sources themselves scatter by 0.1 to 0.3 eV. The shifts of metal–metal bonds in GaSe and InSe had the right sign and were 33% too small, but are too few for a test. No shift at a vacancy or a hydride was checked."], "members": [{"member": "cell 1, site 87, Ga 54 (3 O)", "note": "Its form is of a sort that in HSE06 is almost never as stable as charge +1, except in Ga-rich films with no In."}, {"member": "cell 2, site 76, Ga 61 (3 O)", "note": "Its form leaves a lasting rearrangement of the film. Its form is of a sort that in HSE06 is almost never as stable as charge +1, except in Ga-rich films with no In.", "r²SCAN": -0.18, "LAK": -0.21, "HSE06": -0.19}, {"member": "cell 3, site 142, Ga 64 (3 O)", "note": "Its form is shallow in r²SCAN, and may ionise in a larger cell. Its form is of a sort that in HSE06 is almost never as stable as charge +1, except in Ga-rich films with no In.", "r²SCAN": -0.6, "LAK": -0.7, "HSE06": -0.73}, {"member": "cell 4, site 89, Ga 67 (3 O)", "note": "Its form is of a sort that in HSE06 is almost never as stable as charge +1, except in Ga-rich films with no In.", "r²SCAN": -0.13, "LAK": -0.2}, {"member": "cell 5, site 76, Ga 59 (3 O)", "note": "Its form is shallow in r²SCAN, and may ionise in a larger cell. Its form is of a sort that in HSE06 is almost never as stable as charge +1, except in Ga-rich films with no In.", "r²SCAN": -0.64, "LAK": -0.74, "HSE06": -0.78}, {"member": "cell 6, site 151, Ga 58 (3 O)", "note": "Its form is shallow in r²SCAN, and may ionise in a larger cell. Its form lies over another that a wider search found at its site. Its form is of a sort that in HSE06 is almost never as stable as charge +1, except in Ga-rich films with no In.", "r²SCAN": -0.55, "LAK": -0.59, "HSE06": -0.6}, {"member": "cell 7, site 149, Ga 62 (3 O)", "note": "Its form is shallow in r²SCAN, and may ionise in a larger cell. Its form leaves a lasting rearrangement of the film. Its form is of a sort that in HSE06 is almost never as stable as charge +1, except in Ga-rich films with no In. Its form relaxes to another structure in HSE06.", "r²SCAN": -0.79, "LAK": -0.93, "HSE06": -0.99}, {"member": "cell 8, site 176, Ga 58 (3 O)", "note": "Its form leaves a lasting rearrangement of the film. Its form lies over another that a wider search found at its site. Its form is of a sort that in HSE06 is almost never as stable as charge +1, except in Ga-rich films with no In.", "r²SCAN": -0.39, "LAK": -0.4, "HSE06": -0.42}]}, {"quantity": "the Ga 2p shift of the nearest metal to an H on metal at charge −1, with the hole, in eV", "methods_and_checks": ["Plane-wave PAW DFT in VASP 6.6.1, with the potentials In_d, Ga_d_GW, Zn, O and H, at 450 eV, in a periodic amorphous cell of about 72 metal atoms, made self-consistent at the one k-point (¼, ¼, ¼). Each run begins with a rough one in PBEsol, which in a charged cell gives a BRMIX warning, as it starts from neutral atoms. Every run is a single point at a structure that r²SCAN relaxed in our DFT code, in a cell that a learned potential had quenched. A defect's structure is a minimum from a search about one site. It needn't be the lowest there, nor its charge the stable one. The cell has one defect for about 100 O, and a uniform background cancels any charge. Its O are matched to the perfect film's by the least movement, which also names any vacant site, and a distance from the defect is from the nearest of that site and its H. r²SCAN and LAK are meta-GGAs, and HSE06 is a screened hybrid. A shift is a core electron's binding energy, as XPS sees it, less its element's mean in the perfect cell. An initial-state shift has no hole, and is that of the depth of r²SCAN's 1s level, for the metals too. A shift with the hole comes from the cost in total energy of taking an electron from one atom's O 1s, In 3d, Ga 2p or Zn 2p shell and out of the cell, while the valence electrons relax, without spin, and the atoms and the other core electrons are held. That cost less the 1s level's depth is set against its mean over eight O, or two atoms of that metal, drawn at random from the perfect cell, and the difference is added to the initial-state shift. A defect's cell is aligned with the perfect one on the levels of the half of the atoms that lie furthest from the defect. The atoms described are any hydroxyl's O, the nearest metal to any H on metal and, where electrons are trapped, the nearby metal or pair of metals whose spheres gain most s electrons in r²SCAN. Beside an H, those must also match the metals that hold the electrons in our DFT code. If that leaves no O or no metal, the most changed one is added, which is that within 4 Å whose 1s level the defect moves most, up or down. In, Ga and Zn count as bonded to O within 2.65, 2.35 and 2.5 Å, and to H within 2.45, 2.2 and 2.25, and H to O within 1.3. An initial-state shift can have the wrong sign beside a defect: in our first 450 or so defects, r²SCAN's hole added 0.4 to 1.0 eV at a hydroxyl, and took 0.3 to 1.0 eV from a metal with trapped electrons, 0.2 ± 0.1 from a hydride's metal and 0.1 ± 0.2 from an O beside a vacancy. Beside a charged defect that was alone, with no free carriers, the shifts would be roughly 0.2 eV higher for each positive charge and lower for each negative one, which can be 100% of them, and that isn't added. The few drawn atoms leave the zero of the shifts with a hole unsure by about 0.04 eV, or 8% of a shift of 0.5 eV. In five defects' cells, a cutoff of 600 eV or four k-points moved r²SCAN's shifts by at most 0.01 eV, or 2% of their mean size. Between gases, such shifts were within about 5% of those of PySCF with all electrons, though each metal had only two or three gases. No larger cell was tried, and no second code has repeated a film. Against hydroxyls' measured O 1s shifts in eight crystalline hydroxides and oxyhydroxides, r²SCAN's were 14% (0.16 eV) off on average, mostly too small, which passes our bar of 25%. LAK's and HSE06's were 12% off. In amorphous InGaZnO₄, ZnGa₂O₄ and ZnAl₂O₄, seven separations of O 1s from a metal's line, less the same in that metal's own oxide, were 92% (0.23 eV) off in r²SCAN, which misses that bar, though the sources themselves scatter by 0.1 to 0.3 eV. The shifts of metal–metal bonds in GaSe and InSe had the right sign and were 33% too small, but are too few for a test. No shift at a vacancy or a hydride was checked."], "members": [{"member": "cell 1, site 87, from a later search, Ga 68 (3 O and 1 H)", "note": "Its form leaves a lasting rearrangement of the film. Its form is of a sort that usually isn't the lowest at this charge.", "r²SCAN": 0.07, "LAK": 0.04, "HSE06": 0.06}, {"member": "cell 2, site 76, Ga 55 (3 O and 1 H)", "note": "Its form leaves a lasting rearrangement of the film. Its form is of a sort that usually isn't the lowest at this charge.", "r²SCAN": -0.37, "LAK": -0.36, "HSE06": -0.41}, {"member": "cell 3, site 142, Ga 64 (3 O and 1 H)", "note": "Its form is of a sort that usually isn't the lowest at this charge.", "r²SCAN": -0.19, "LAK": -0.19}, {"member": "cell 4, site 89, Ga 54 (4 O and 1 H)", "note": "Its form leaves a lasting rearrangement of the film. Its form is of a sort that usually isn't the lowest at this charge.", "r²SCAN": -0.25, "LAK": -0.28, "HSE06": -0.26}, {"member": "cell 5, site 174, Ga 65 (4 O and 1 H)", "note": "Its form is of a sort that usually isn't the lowest at this charge.", "r²SCAN": -0.56, "LAK": -0.56, "HSE06": -0.59}, {"member": "cell 5, site 76, Ga 61 (4 O and 1 H)", "note": "Its form lies over another that a wider search found at its site. Its form is of a sort that usually isn't the lowest at this charge.", "r²SCAN": -0.35, "LAK": -0.38, "HSE06": -0.37}, {"member": "cell 6, site 151, Ga 61 (4 O and 1 H)", "note": "Its form lies over another that a wider search found at its site. Its form is of a sort that usually isn't the lowest at this charge.", "r²SCAN": -0.61, "LAK": -0.58, "HSE06": -0.64}, {"member": "cell 7, site 149, Ga 62 (3 O and 1 H)", "note": "Its form leaves a lasting rearrangement of the film. Its form is of a sort that usually isn't the lowest at this charge.", "r²SCAN": -0.21, "LAK": -0.22, "HSE06": -0.24}]}]}